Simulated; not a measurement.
{"material": "Ti in Ta at 900 K", "family": "solutes at the grain boundaries of liners, plugs and other chip metals", "design": {"metal": "Ta", "solute": "Ti", "kelvin": 900}, "subject": "A solute's segregation to high-angle grain boundaries of a metal", "method": "The DFT code: r²SCAN with PAW at 420 eV and Gaussian smearing of 0.2 eV, extrapolated to none, with spin where the host is Co, and a starting spin on solutes that may keep one. One solute lies in a crystal of 96 to 128 atoms, or at one of three high-angle boundaries in a periodic bicrystal of 80 to 112. The learned potential PET-OMat (or PET-MAD, for Ti, and for O and F in Co, Mo and W) picks up to four sites at each, and DFT relaxes them. The boundaries' widths, the harmonic vibrations and the thermal expansion come from such a potential. White and Coghlan's isotherm combines the sites. Each energy is corrected, from DFT's stress, for the strain that the cell would release if the grain could swell or the boundary widen. The boundary's stiffness is the potential's.", "check_against_measurements": {"summary": "No usable free energy of one solute was found measured in any of these metals, so the checks are on others. On fourteen pairs in Cu, Ni, Al, Pt and Nb, the change between two solutes was 0.28 eV off, against 0.46 for predicting no change, and on ten in Fe it was 0.55 against 0.35, mostly since P and S were 1.1 and 0.7 eV too strong, with nearly every large change in the right direction. The measured values were about 0.6 of ours, so the error grows with the strength. Four pairs in hcp metals were checked, which is too few for a verdict. Ca and Y in Mg (−0.37 and −0.25 eV) were near the −0.32 and −0.27 that we derived from single boundaries' profiles (Mouhib 2024, whose own value from the peak is about −0.16, and Robson 2016). Co and Cr in Zr were too strong by 1.2 and 0.5 eV, against tracer diffusion's −0.07 and 0 (Corvalán Moya 2007), and the cause is unchecked. In an as-grown Ru film, which needn't be at equilibrium, one impurity that segregates in our calculation wasn't enriched at the boundaries (Wang and co-workers). Nothing checks the deepest site or the added volume, and the clean boundaries' energies, which the reports print, failed a check against hot metals, by threefold in W and Mo.", "properties": {"free energy of segregation to the boundaries": {"bar": "unchecked", "least_change_taken_as_resolved": "0.7 eV"}}, "failed": {"a clean boundary's energy": "an error in a change of 0.60 in the logarithm, against a bar of 0.30 and 0.50 for predicting no change"}}, "limits": "Three ordered boundaries stand for a polycrystal's. The sites fill independently, so solutes neither attract nor repel one another, beyond their own images 5 to 10 Å away. Whether the solute would dissolve or precipitate isn't tested. A site is set aside if the boundary rebuilds around it and stays so without the solute. In the small cell one grain can slide about 1 Å towards a solute. Such sites are kept, and their number is rough. A solute with no preference comes out near −0.05 eV, since the sites that are counted can make several monolayers. The boundaries in Ti, hcp Co and Au include twins or other boundaries of low energy, since some that are more general rebuild in the potential. r²SCAN in the DFT code gives hcp Co a fault of −75 mJ/m², against a measured 27 (Korner 1983), and magnetises Pd, which is held nonmagnetic here. The causes are unchecked. A solute with spin starts from one state in each cell, and no lower one is sought. In test cells of non-magnetic metals, of which only Cu's had a grain boundary, other starts lowered none by more than 0.13 eV, except Co in Au (0.7 eV). At the twist boundaries of Ti and hcp Co, the k-mesh lacks some of the cell's symmetry along its long axis, which the DFT code may warn of. The effect wasn't measured.", "values": [{"property": "volume that one dissolved atom adds", "value": -1.028, "unit": "Å³"}, {"property": "free energy of segregation to the boundaries", "value": -0.387, "unit": "eV"}, {"property": "segregation energy at the deepest site that was calculated", "value": -0.506, "unit": "eV"}], "free_energy_of_segregation_eV_by_kelvin": {"400": -0.418, "500": -0.406, "600": -0.397, "700": -0.392, "800": -0.389, "900": -0.387}, "report": "Ta is bcc here, with a = 3.305 Å and a bulk modulus of 202 GPa.\nIn the grain, Ti (in place of one Ta, 14 neighbours at 2.86–3.28 Å and the next at 4.67) changes the volume by -1.03 Å³, or -6% of one Ta atom's. The learned potential PET-OMat relaxed that cell, and r²SCAN's forces on it were too small to ask for a further step.\nThe energy to move one Ti from the grain to each site, without vibrations, so that a negative one attracts it. The learned potential PET-OMat picked and first relaxed these sites, and r²SCAN in the DFT code relaxed them further wherever its forces asked for that. A site's number names a place in that clean boundary, and is the same for every solute in this metal. Its count can take in other sites that are nearly alike.\n  Σ11(332) tilt, clean 1.24 J/m² at 0 K:\n    -0.51 eV, counted as 15.6 sites/nm² (in place of one Ta, 0.4 Å from site 3, 12 neighbours at 2.61–3.26 Å and the next at 4.34)\n    -0.30 eV, counted as 15.6 sites/nm² (in place of one Ta, with the grains slid, 12 neighbours at 2.83–3.34 Å and the next at 3.61)\n    -0.05 eV, counted as 7.8 sites/nm² (in place of one Ta, 0.0 Å from site 8, 14 neighbours at 2.86–3.29 Å and the next at 4.58)\n  Σ5(310) tilt, clean 1.55 J/m² at 0 K:\n    -0.34 eV, counted as 11.6 sites/nm² (in place of one Ta, 0.1 Å from site 2, 13 neighbours at 2.65–3.61 Å and the next at 4.45)\n    -0.31 eV, counted as 11.6 sites/nm² (in place of one Ta, 0.2 Å from site 1, with like sites only 2.94 Å apart, 7 neighbours at 2.63–3.02 Å and the next at 3.22)\n    -0.16 eV, counted as 11.6 sites/nm² (in place of one Ta, 0.1 Å from site 3, 14 neighbours at 2.82–3.70 Å and the next at 4.42)\n  Σ5(210) tilt, clean 1.50 J/m² at 0 K:\n    -0.49 eV, counted as 4.1 sites/nm² (in place of one Ta, 0.1 Å from site 2, 12 neighbours at 2.69–3.31 Å and the next at 4.42)\n    -0.38 eV, counted as 8.2 sites/nm² (in place of one Ta, 0.1 Å from site 3, with like sites only 2.63 Å apart, 12 neighbours at 2.63–3.30 Å and the next at 4.24)\n    -0.22 eV, counted as 8.2 sites/nm² (in place of one Ta, 0.0 Å from site 5, 14 neighbours at 2.86–3.49 Å and the next at 4.45)\nTo the three boundaries together, at 900 K and a quarter of a monolayer, the free energy of segregation is -0.39 eV. It would be -0.47 without the vibrations and thermal expansion, which are the learned potential's, on the structures that it relaxed.", "cells": [{"cell": "clean grain", "k_mesh": [4, 4, 4], "energy_eV": -1272872.4726593425, "stress_GPa": [[-0.051, 0.0, -0.0], [0.0, -0.051, 0.0], [-0.0, 0.0, -0.051]], "total_site_moment_bohr_magnetons": 0.0, "start_made_by": "the ideal lattice", "start_angstrom": {"symbols": ["Ta", "Ta", "Ta", "Ta", "Ta", "Ta", "Ta", "Ta", "Ta", "Ta", "Ta", "Ta", "Ta", "Ta", "Ta", "Ta", "Ta", "Ta", "Ta", "Ta", "Ta", "Ta", "Ta", "Ta", "Ta", "Ta", "Ta", "Ta", "Ta", "Ta", "Ta", "Ta", "Ta", "Ta", "Ta", "Ta", "Ta", "Ta", "Ta", "Ta", "Ta", "Ta", "Ta", "Ta", "Ta", "Ta", "Ta", "Ta", "Ta", "Ta", "Ta", "Ta", "Ta", "Ta", "Ta", "Ta", "Ta", "Ta", "Ta", "Ta", "Ta", "Ta", "Ta", "Ta", "Ta", "Ta", "Ta", "Ta", "Ta", "Ta", "Ta", "Ta", "Ta", "Ta", "Ta", "Ta", "Ta", "Ta", "Ta", "Ta", "Ta", "Ta", "Ta", "Ta", "Ta", "Ta", "Ta", "Ta", "Ta", "Ta", "Ta", "Ta", "Ta", "Ta", "Ta", "Ta", "Ta", "Ta", "Ta", "Ta", "Ta", "Ta", "Ta", "Ta", "Ta", "Ta", "Ta", "Ta", "Ta", "Ta", "Ta", "Ta", "Ta", "Ta", "Ta", "Ta", "Ta", "Ta", "Ta", "Ta", "Ta", "Ta", "Ta", "Ta", "Ta", "Ta", "Ta", "Ta"], "cell": [[13.2208, 0.0, 0.0], [0.0, 13.2208, 0.0], [0.0, 0.0, 13.2208]], "positions": [[0.0, 0.0, 0.0], [1.6526, 1.6526, 1.6526], [0.0, 0.0, 3.3052], [1.6526, 1.6526, 4.9578], [0.0, 0.0, 6.6104], [1.6526, 1.6526, 8.263], [0.0, 0.0, 9.9156], [1.6526, 1.6526, 11.5682], [0.0, 3.3052, 0.0], [1.6526, 4.9578, 1.6526], [0.0, 3.3052, 3.3052], [1.6526, 4.9578, 4.9578], [0.0, 3.3052, 6.6104], [1.6526, 4.9578, 8.263], [0.0, 3.3052, 9.9156], [1.6526, 4.9578, 11.5682], [0.0, 6.6104, 0.0], [1.6526, 8.263, 1.6526], [0.0, 6.6104, 3.3052], [1.6526, 8.263, 4.9578], [0.0, 6.6104, 6.6104], [1.6526, 8.263, 8.263], [0.0, 6.6104, 9.9156], [1.6526, 8.263, 11.5682], [0.0, 9.9156, 0.0], [1.6526, 11.5682, 1.6526], [0.0, 9.9156, 3.3052], [1.6526, 11.5682, 4.9578], [0.0, 9.9156, 6.6104], [1.6526, 11.5682, 8.263], [0.0, 9.9156, 9.9156], [1.6526, 11.5682, 11.5682], [3.3052, 0.0, 0.0], [4.9578, 1.6526, 1.6526], [3.3052, 0.0, 3.3052], [4.9578, 1.6526, 4.9578], [3.3052, 0.0, 6.6104], [4.9578, 1.6526, 8.263], [3.3052, 0.0, 9.9156], [4.9578, 1.6526, 11.5682], [3.3052, 3.3052, 0.0], [4.9578, 4.9578, 1.6526], [3.3052, 3.3052, 3.3052], [4.9578, 4.9578, 4.9578], [3.3052, 3.3052, 6.6104], [4.9578, 4.9578, 8.263], [3.3052, 3.3052, 9.9156], [4.9578, 4.9578, 11.5682], [3.3052, 6.6104, 0.0], [4.9578, 8.263, 1.6526], [3.3052, 6.6104, 3.3052], [4.9578, 8.263, 4.9578], [3.3052, 6.6104, 6.6104], [4.9578, 8.263, 8.263], [3.3052, 6.6104, 9.9156], [4.9578, 8.263, 11.5682], [3.3052, 9.9156, 0.0], [4.9578, 11.5682, 1.6526], [3.3052, 9.9156, 3.3052], [4.9578, 11.5682, 4.9578], [3.3052, 9.9156, 6.6104], [4.9578, 11.5682, 8.263], [3.3052, 9.9156, 9.9156], [4.9578, 11.5682, 11.5682], [6.6104, 0.0, 0.0], [8.263, 1.6526, 1.6526], [6.6104, 0.0, 3.3052], [8.263, 1.6526, 4.9578], [6.6104, 0.0, 6.6104], [8.263, 1.6526, 8.263], [6.6104, 0.0, 9.9156], [8.263, 1.6526, 11.5682], [6.6104, 3.3052, 0.0], [8.263, 4.9578, 1.6526], [6.6104, 3.3052, 3.3052], [8.263, 4.9578, 4.9578], [6.6104, 3.3052, 6.6104], [8.263, 4.9578, 8.263], [6.6104, 3.3052, 9.9156], [8.263, 4.9578, 11.5682], [6.6104, 6.6104, 0.0], [8.263, 8.263, 1.6526], [6.6104, 6.6104, 3.3052], [8.263, 8.263, 4.9578], [6.6104, 6.6104, 6.6104], [8.263, 8.263, 8.263], [6.6104, 6.6104, 9.9156], [8.263, 8.263, 11.5682], [6.6104, 9.9156, 0.0], [8.263, 11.5682, 1.6526], [6.6104, 9.9156, 3.3052], [8.263, 11.5682, 4.9578], [6.6104, 9.9156, 6.6104], [8.263, 11.5682, 8.263], [6.6104, 9.9156, 9.9156], [8.263, 11.5682, 11.5682], [9.9156, 0.0, 0.0], [11.5682, 1.6526, 1.6526], [9.9156, 0.0, 3.3052], [11.5682, 1.6526, 4.9578], [9.9156, 0.0, 6.6104], [11.5682, 1.6526, 8.263], [9.9156, 0.0, 9.9156], [11.5682, 1.6526, 11.5682], [9.9156, 3.3052, 0.0], [11.5682, 4.9578, 1.6526], [9.9156, 3.3052, 3.3052], [11.5682, 4.9578, 4.9578], [9.9156, 3.3052, 6.6104], [11.5682, 4.9578, 8.263], [9.9156, 3.3052, 9.9156], [11.5682, 4.9578, 11.5682], [9.9156, 6.6104, 0.0], [11.5682, 8.263, 1.6526], [9.9156, 6.6104, 3.3052], [11.5682, 8.263, 4.9578], [9.9156, 6.6104, 6.6104], [11.5682, 8.263, 8.263], [9.9156, 6.6104, 9.9156], [11.5682, 8.263, 11.5682], [9.9156, 9.9156, 0.0], [11.5682, 11.5682, 1.6526], [9.9156, 9.9156, 3.3052], [11.5682, 11.5682, 4.9578], [9.9156, 9.9156, 6.6104], [11.5682, 11.5682, 8.263], [9.9156, 9.9156, 9.9156], [11.5682, 11.5682, 11.5682]]}, "relaxed_by_dft_angstrom": {"symbols": ["Ta", "Ta", "Ta", "Ta", "Ta", "Ta", "Ta", "Ta", "Ta", "Ta", "Ta", "Ta", "Ta", "Ta", "Ta", "Ta", "Ta", "Ta", "Ta", "Ta", "Ta", "Ta", "Ta", "Ta", "Ta", "Ta", "Ta", "Ta", "Ta", "Ta", "Ta", "Ta", "Ta", "Ta", "Ta", "Ta", "Ta", "Ta", "Ta", "Ta", "Ta", "Ta", "Ta", "Ta", "Ta", "Ta", "Ta", "Ta", "Ta", "Ta", "Ta", "Ta", "Ta", "Ta", "Ta", "Ta", "Ta", "Ta", "Ta", "Ta", "Ta", "Ta", "Ta", "Ta", "Ta", "Ta", "Ta", "Ta", "Ta", "Ta", "Ta", "Ta", "Ta", "Ta", "Ta", "Ta", "Ta", "Ta", "Ta", "Ta", "Ta", "Ta", "Ta", "Ta", "Ta", "Ta", "Ta", "Ta", "Ta", "Ta", "Ta", "Ta", "Ta", "Ta", "Ta", "Ta", "Ta", "Ta", "Ta", "Ta", "Ta", "Ta", "Ta", "Ta", "Ta", "Ta", "Ta", "Ta", "Ta", "Ta", "Ta", "Ta", "Ta", "Ta", "Ta", "Ta", "Ta", "Ta", "Ta", "Ta", "Ta", "Ta", "Ta", "Ta", "Ta", "Ta", "Ta", "Ta"], "cell": [[13.2208, 0.0, 0.0], [0.0, 13.2208, 0.0], [0.0, 0.0, 13.2208]], "positions": [[-0.0, -0.0, -0.0], [1.6526, 1.6526, 1.6526], [-0.0, -0.0, 3.3052], [1.6526, 1.6526, 4.9578], [-0.0, -0.0, 6.6104], [1.6526, 1.6526, 8.263], [-0.0, -0.0, 9.9156], [1.6526, 1.6526, 11.5682], [-0.0, 3.3052, -0.0], [1.6526, 4.9578, 1.6526], [-0.0, 3.3052, 3.3052], [1.6526, 4.9578, 4.9578], [-0.0, 3.3052, 6.6104], [1.6526, 4.9578, 8.263], [-0.0, 3.3052, 9.9156], [1.6526, 4.9578, 11.5682], [-0.0, 6.6104, -0.0], [1.6526, 8.263, 1.6526], [-0.0, 6.6104, 3.3052], [1.6526, 8.263, 4.9578], [-0.0, 6.6104, 6.6104], [1.6526, 8.263, 8.263], [-0.0, 6.6104, 9.9156], [1.6526, 8.263, 11.5682], [-0.0, 9.9156, -0.0], [1.6526, 11.5682, 1.6526], [-0.0, 9.9156, 3.3052], [1.6526, 11.5682, 4.9578], [-0.0, 9.9156, 6.6104], [1.6526, 11.5682, 8.263], [-0.0, 9.9156, 9.9156], [1.6526, 11.5682, 11.5682], [3.3052, -0.0, -0.0], [4.9578, 1.6526, 1.6526], [3.3052, -0.0, 3.3052], [4.9578, 1.6526, 4.9578], [3.3052, -0.0, 6.6104], [4.9578, 1.6526, 8.263], [3.3052, -0.0, 9.9156], [4.9578, 1.6526, 11.5682], [3.3052, 3.3052, -0.0], [4.9578, 4.9578, 1.6526], [3.3052, 3.3052, 3.3052], [4.9578, 4.9578, 4.9578], [3.3052, 3.3052, 6.6104], [4.9578, 4.9578, 8.263], [3.3052, 3.3052, 9.9156], [4.9578, 4.9578, 11.5682], [3.3052, 6.6104, -0.0], [4.9578, 8.263, 1.6526], [3.3052, 6.6104, 3.3052], [4.9578, 8.263, 4.9578], [3.3052, 6.6104, 6.6104], [4.9578, 8.263, 8.263], [3.3052, 6.6104, 9.9156], [4.9578, 8.263, 11.5682], [3.3052, 9.9156, -0.0], [4.9578, 11.5682, 1.6526], [3.3052, 9.9156, 3.3052], [4.9578, 11.5682, 4.9578], [3.3052, 9.9156, 6.6104], [4.9578, 11.5682, 8.263], [3.3052, 9.9156, 9.9156], [4.9578, 11.5682, 11.5682], [6.6104, -0.0, -0.0], [8.263, 1.6526, 1.6526], [6.6104, -0.0, 3.3052], [8.263, 1.6526, 4.9578], [6.6104, -0.0, 6.6104], [8.263, 1.6526, 8.263], [6.6104, -0.0, 9.9156], [8.263, 1.6526, 11.5682], [6.6104, 3.3052, -0.0], [8.263, 4.9578, 1.6526], [6.6104, 3.3052, 3.3052], [8.263, 4.9578, 4.9578], [6.6104, 3.3052, 6.6104], [8.263, 4.9578, 8.263], [6.6104, 3.3052, 9.9156], [8.263, 4.9578, 11.5682], [6.6104, 6.6104, -0.0], [8.263, 8.263, 1.6526], [6.6104, 6.6104, 3.3052], [8.263, 8.263, 4.9578], [6.6104, 6.6104, 6.6104], [8.263, 8.263, 8.263], [6.6104, 6.6104, 9.9156], [8.263, 8.263, 11.5682], [6.6104, 9.9156, -0.0], [8.263, 11.5682, 1.6526], [6.6104, 9.9156, 3.3052], [8.263, 11.5682, 4.9578], [6.6104, 9.9156, 6.6104], [8.263, 11.5682, 8.263], [6.6104, 9.9156, 9.9156], [8.263, 11.5682, 11.5682], [9.9156, -0.0, -0.0], [11.5682, 1.6526, 1.6526], [9.9156, -0.0, 3.3052], [11.5682, 1.6526, 4.9578], [9.9156, -0.0, 6.6104], [11.5682, 1.6526, 8.263], [9.9156, -0.0, 9.9156], [11.5682, 1.6526, 11.5682], [9.9156, 3.3052, -0.0], [11.5682, 4.9578, 1.6526], [9.9156, 3.3052, 3.3052], [11.5682, 4.9578, 4.9578], [9.9156, 3.3052, 6.6104], [11.5682, 4.9578, 8.263], [9.9156, 3.3052, 9.9156], [11.5682, 4.9578, 11.5682], [9.9156, 6.6104, -0.0], [11.5682, 8.263, 1.6526], [9.9156, 6.6104, 3.3052], [11.5682, 8.263, 4.9578], [9.9156, 6.6104, 6.6104], [11.5682, 8.263, 8.263], [9.9156, 6.6104, 9.9156], [11.5682, 8.263, 11.5682], [9.9156, 9.9156, -0.0], [11.5682, 11.5682, 1.6526], [9.9156, 9.9156, 3.3052], [11.5682, 11.5682, 4.9578], [9.9156, 9.9156, 6.6104], [11.5682, 11.5682, 8.263], [9.9156, 9.9156, 9.9156], [11.5682, 11.5682, 11.5682]]}}, {"cell": "grain with one Ti", "site": "in place of one Ta, 14 neighbours at 2.86–3.28 Å and the next at 4.67", "energy_from_the_grain_eV": 0.0, "k_mesh": [4, 4, 4], "energy_eV": -1265432.3044840072, "stress_GPa": [[0.039, -0.0, -0.0], [-0.0, 0.039, -0.0], [-0.0, -0.0, 0.039]], "total_site_moment_bohr_magnetons": 0.0, "start_made_by": "relaxation in the learned potential PET-OMat", "start_angstrom": {"symbols": ["Ti", "Ta", "Ta", "Ta", "Ta", "Ta", "Ta", "Ta", "Ta", "Ta", "Ta", "Ta", "Ta", "Ta", "Ta", "Ta", "Ta", "Ta", "Ta", "Ta", "Ta", "Ta", "Ta", "Ta", "Ta", "Ta", "Ta", "Ta", "Ta", "Ta", "Ta", "Ta", "Ta", "Ta", "Ta", "Ta", "Ta", "Ta", "Ta", "Ta", "Ta", "Ta", "Ta", "Ta", "Ta", "Ta", "Ta", "Ta", "Ta", "Ta", "Ta", "Ta", "Ta", "Ta", "Ta", "Ta", "Ta", "Ta", "Ta", "Ta", "Ta", "Ta", "Ta", "Ta", "Ta", "Ta", "Ta", "Ta", "Ta", "Ta", "Ta", "Ta", "Ta", "Ta", "Ta", "Ta", "Ta", "Ta", "Ta", "Ta", "Ta", "Ta", "Ta", "Ta", "Ta", "Ta", "Ta", "Ta", "Ta", "Ta", "Ta", "Ta", "Ta", "Ta", "Ta", "Ta", "Ta", "Ta", "Ta", "Ta", "Ta", "Ta", "Ta", "Ta", "Ta", "Ta", "Ta", "Ta", "Ta", "Ta", "Ta", "Ta", "Ta", "Ta", "Ta", "Ta", "Ta", "Ta", "Ta", "Ta", "Ta", "Ta", "Ta", "Ta", "Ta", "Ta", "Ta", "Ta"], "cell": [[13.2208, 0.0, 0.0], [0.0, 13.2208, 0.0], [0.0, 0.0, 13.2208]], "positions": [[0.000457, 0.001355, 0.004553], [1.653455, 1.654353, 1.657551], [0.000457, 0.001355, 3.289086], [1.651137, 1.652035, 4.959569], [0.000457, 0.001355, 6.614953], [1.651137, 1.652035, 8.270337], [0.000457, 0.001355, 9.94082], [1.653455, 1.654353, 11.572355], [0.000457, 3.285888, 0.004553], [1.651137, 4.956372, 1.655232], [0.000457, 3.305962, 3.30916], [1.653045, 4.958998, 4.962195], [0.000457, 3.305055, 6.614953], [1.653045, 4.958998, 8.26771], [0.000457, 3.305962, 9.920746], [1.651137, 4.956372, 11.574673], [0.000457, 6.611755, 0.004553], [1.651137, 8.267139, 1.655232], [0.000457, 6.611755, 3.308252], [1.653045, 8.264513, 4.962195], [0.000457, 6.611755, 6.614953], [1.653045, 8.264513, 8.26771], [0.000457, 6.611755, 9.921654], [1.651137, 8.267139, 11.574673], [0.000457, 9.937622, 0.004553], [1.653455, 11.569158, 1.657551], [0.000457, 9.917548, 3.30916], [1.651137, 11.571476, 4.959569], [0.000457, 9.918456, 6.614953], [1.651137, 11.571476, 8.270337], [0.000457, 9.917548, 9.920746], [1.653455, 11.569158, 11.572355], [3.28499, 0.001355, 0.004553], [4.955473, 1.652035, 1.655232], [3.305064, 0.001355, 3.30916], [4.9581, 1.653943, 4.962195], [3.304157, 0.001355, 6.614953], [4.9581, 1.653943, 8.26771], [3.305064, 0.001355, 9.920746], [4.955473, 1.652035, 11.574673], [3.305064, 3.305962, 0.004553], [4.9581, 4.958998, 1.65714], [3.307494, 3.308392, 3.311589], [4.958099, 4.958998, 4.962195], [3.30495, 3.305848, 6.614953], [4.958099, 4.958998, 8.267711], [3.307494, 3.308392, 9.918316], [4.9581, 4.958998, 11.572765], [3.304157, 6.611755, 0.004553], [4.9581, 8.264513, 1.65714], [3.30495, 6.611755, 3.309046], [4.958099, 8.264513, 4.962195], [3.304899, 6.611755, 6.614953], [4.958099, 8.264513, 8.267711], [3.30495, 6.611755, 9.92086], [4.9581, 8.264513, 11.572765], [3.305064, 9.917548, 0.004553], [4.955473, 11.571476, 1.655232], [3.307494, 9.915119, 3.311589], [4.9581, 11.569568, 4.962195], [3.30495, 9.917663, 6.614953], [4.9581, 11.569568, 8.26771], [3.307494, 9.915119, 9.918316], [4.955473, 11.571476, 11.574673], [6.610857, 0.001355, 0.004553], [8.266241, 1.652035, 1.655232], [6.610857, 0.001355, 3.308252], [8.263615, 1.653943, 4.962195], [6.610857, 0.001355, 6.614953], [8.263615, 1.653943, 8.26771], [6.610857, 0.001355, 9.921654], [8.266241, 1.652035, 11.574673], [6.610857, 3.305055, 0.004553], [8.263615, 4.958998, 1.65714], [6.610857, 3.305848, 3.309046], [8.263615, 4.958998, 4.962195], [6.610857, 3.305797, 6.614953], [8.263615, 4.958998, 8.267711], [6.610857, 3.305848, 9.92086], [8.263615, 4.958998, 11.572765], [6.610857, 6.611755, 0.004553], [8.263615, 8.264513, 1.65714], [6.610857, 6.611755, 3.308995], [8.263615, 8.264513, 4.962195], [6.610857, 6.611755, 6.614953], [8.263615, 8.264513, 8.267711], [6.610857, 6.611755, 9.920911], [8.263615, 8.264513, 11.572765], [6.610857, 9.918456, 0.004553], [8.266241, 11.571476, 1.655232], [6.610857, 9.917663, 3.309046], [8.263615, 11.569568, 4.962195], [6.610857, 9.917713, 6.614953], [8.263615, 11.569568, 8.26771], [6.610857, 9.917663, 9.92086], [8.266241, 11.571476, 11.574673], [9.936724, 0.001355, 0.004553], [11.568259, 1.654353, 1.657551], [9.91665, 0.001355, 3.30916], [11.570578, 1.652035, 4.959569], [9.917558, 0.001355, 6.614953], [11.570578, 1.652035, 8.270337], [9.91665, 0.001355, 9.920746], [11.568259, 1.654353, 11.572355], [9.91665, 3.305962, 0.004553], [11.570578, 4.956372, 1.655232], [9.914221, 3.308392, 3.311589], [11.56867, 4.958998, 4.962195], [9.916764, 3.305848, 6.614953], [11.56867, 4.958998, 8.26771], [9.914221, 3.308392, 9.918316], [11.570578, 4.956372, 11.574673], [9.917558, 6.611755, 0.004553], [11.570578, 8.267139, 1.655232], [9.916764, 6.611755, 3.309046], [11.56867, 8.264513, 4.962195], [9.916815, 6.611755, 6.614953], [11.56867, 8.264513, 8.26771], [9.916764, 6.611755, 9.92086], [11.570578, 8.267139, 11.574673], [9.91665, 9.917548, 0.004553], [11.568259, 11.569158, 1.657551], [9.914221, 9.915119, 3.311589], [11.570578, 11.571476, 4.959569], [9.916764, 9.917663, 6.614953], [11.570578, 11.571476, 8.270337], [9.914221, 9.915119, 9.918316], [11.568259, 11.569158, 11.572355]]}, "relaxed_by_dft_angstrom": {"symbols": ["Ti", "Ta", "Ta", "Ta", "Ta", "Ta", "Ta", "Ta", "Ta", "Ta", "Ta", "Ta", "Ta", "Ta", "Ta", "Ta", "Ta", "Ta", "Ta", "Ta", "Ta", "Ta", "Ta", "Ta", "Ta", "Ta", "Ta", "Ta", "Ta", "Ta", "Ta", "Ta", "Ta", "Ta", "Ta", "Ta", "Ta", "Ta", "Ta", "Ta", "Ta", "Ta", "Ta", "Ta", "Ta", "Ta", "Ta", "Ta", "Ta", "Ta", "Ta", "Ta", "Ta", "Ta", "Ta", "Ta", "Ta", "Ta", "Ta", "Ta", "Ta", "Ta", "Ta", "Ta", "Ta", "Ta", "Ta", "Ta", "Ta", "Ta", "Ta", "Ta", "Ta", "Ta", "Ta", "Ta", "Ta", "Ta", "Ta", "Ta", "Ta", "Ta", "Ta", "Ta", "Ta", "Ta", "Ta", "Ta", "Ta", "Ta", "Ta", "Ta", "Ta", "Ta", "Ta", "Ta", "Ta", "Ta", "Ta", "Ta", "Ta", "Ta", "Ta", "Ta", "Ta", "Ta", "Ta", "Ta", "Ta", "Ta", "Ta", "Ta", "Ta", "Ta", "Ta", "Ta", "Ta", "Ta", "Ta", "Ta", "Ta", "Ta", "Ta", "Ta", "Ta", "Ta", "Ta", "Ta"], "cell": [[13.2208, 0.0, 0.0], [0.0, 13.2208, 0.0], [0.0, 0.0, 13.2208]], "positions": [[0.000457, 0.001355, 0.004553], [1.653455, 1.654353, 1.657551], [0.000457, 0.001355, 3.289086], [1.651137, 1.652035, 4.959569], [0.000457, 0.001355, 6.614953], [1.651137, 1.652035, 8.270337], [0.000457, 0.001355, 9.94082], [1.653455, 1.654353, 11.572355], [0.000457, 3.285888, 0.004553], [1.651137, 4.956371, 1.655232], [0.000457, 3.305962, 3.30916], [1.653045, 4.958998, 4.962195], [0.000457, 3.305055, 6.614953], [1.653045, 4.958998, 8.26771], [0.000457, 3.305962, 9.920746], [1.651137, 4.956371, 11.574673], [0.000457, 6.611755, 0.004553], [1.651137, 8.267139, 1.655232], [0.000457, 6.611755, 3.308252], [1.653045, 8.264513, 4.962195], [0.000457, 6.611755, 6.614953], [1.653045, 8.264513, 8.26771], [0.000457, 6.611755, 9.921653], [1.651137, 8.267139, 11.574673], [0.000457, 9.937622, 0.004553], [1.653455, 11.569157, 1.657551], [0.000457, 9.917548, 3.30916], [1.651137, 11.571476, 4.959569], [0.000457, 9.918456, 6.614953], [1.651137, 11.571476, 8.270337], [0.000457, 9.917548, 9.920746], [1.653455, 11.569157, 11.572355], [3.28499, 0.001355, 0.004553], [4.955473, 1.652035, 1.655232], [3.305064, 0.001355, 3.30916], [4.9581, 1.653943, 4.962195], [3.304157, 0.001355, 6.614953], [4.9581, 1.653943, 8.26771], [3.305064, 0.001355, 9.920746], [4.955473, 1.652035, 11.574673], [3.305064, 3.305962, 0.004553], [4.9581, 4.958998, 1.65714], [3.307494, 3.308392, 3.311589], [4.958099, 4.958997, 4.962195], [3.30495, 3.305848, 6.614953], [4.958099, 4.958997, 8.267711], [3.307494, 3.308392, 9.918316], [4.9581, 4.958998, 11.572765], [3.304157, 6.611755, 0.004553], [4.9581, 8.264513, 1.65714], [3.30495, 6.611755, 3.309046], [4.958099, 8.264513, 4.962195], [3.304899, 6.611755, 6.614953], [4.958099, 8.264513, 8.267711], [3.30495, 6.611755, 9.92086], [4.9581, 8.264513, 11.572765], [3.305064, 9.917548, 0.004553], [4.955473, 11.571476, 1.655232], [3.307494, 9.915119, 3.311589], [4.9581, 11.569568, 4.962195], [3.30495, 9.917662, 6.614953], [4.9581, 11.569568, 8.26771], [3.307494, 9.915119, 9.918316], [4.955473, 11.571476, 11.574673], [6.610857, 0.001355, 0.004553], [8.266241, 1.652035, 1.655232], [6.610857, 0.001355, 3.308252], [8.263615, 1.653943, 4.962195], [6.610857, 0.001355, 6.614953], [8.263615, 1.653943, 8.26771], [6.610857, 0.001355, 9.921653], [8.266241, 1.652035, 11.574673], [6.610857, 3.305055, 0.004553], [8.263615, 4.958998, 1.65714], [6.610857, 3.305848, 3.309046], [8.263615, 4.958997, 4.962195], [6.610857, 3.305797, 6.614953], [8.263615, 4.958997, 8.267711], [6.610857, 3.305848, 9.92086], [8.263615, 4.958998, 11.572765], [6.610857, 6.611755, 0.004553], [8.263615, 8.264513, 1.65714], [6.610857, 6.611755, 3.308995], [8.263615, 8.264513, 4.962195], [6.610857, 6.611755, 6.614953], [8.263615, 8.264513, 8.267711], [6.610857, 6.611755, 9.920911], [8.263615, 8.264513, 11.572765], [6.610857, 9.918456, 0.004553], [8.266241, 11.571476, 1.655232], [6.610857, 9.917662, 3.309046], [8.263615, 11.569568, 4.962195], [6.610857, 9.917713, 6.614953], [8.263615, 11.569568, 8.26771], [6.610857, 9.917662, 9.92086], [8.266241, 11.571476, 11.574673], [9.936724, 0.001355, 0.004553], [11.568259, 1.654353, 1.657551], [9.91665, 0.001355, 3.30916], [11.570578, 1.652035, 4.959569], [9.917558, 0.001355, 6.614953], [11.570578, 1.652035, 8.270337], [9.91665, 0.001355, 9.920746], [11.568259, 1.654353, 11.572355], [9.91665, 3.305962, 0.004553], [11.570578, 4.956371, 1.655232], [9.914221, 3.308392, 3.311589], [11.56867, 4.958998, 4.962195], [9.916764, 3.305848, 6.614953], [11.56867, 4.958998, 8.26771], [9.914221, 3.308392, 9.918316], [11.570578, 4.956371, 11.574673], [9.917558, 6.611755, 0.004553], [11.570578, 8.267139, 1.655232], [9.916764, 6.611755, 3.309046], [11.56867, 8.264513, 4.962195], [9.916815, 6.611755, 6.614953], [11.56867, 8.264513, 8.26771], [9.916764, 6.611755, 9.92086], [11.570578, 8.267139, 11.574673], [9.91665, 9.917548, 0.004553], [11.568259, 11.569157, 1.657551], [9.914221, 9.915119, 3.311589], [11.570578, 11.571476, 4.959569], [9.916764, 9.917662, 6.614953], [11.570578, 11.571476, 8.270337], [9.914221, 9.915119, 9.918316], [11.568259, 11.569157, 11.572355]]}}, {"cell": "clean Σ11(332) tilt boundary", "k_mesh": [4, 6, 1], "energy_eV": -795537.3763485311, "stress_GPa": [[-1.1712, 0.0, -0.0], [0.0, -0.2354, -0.0], [-0.0, -0.0, 0.5971]], "total_site_moment_bohr_magnetons": 0.0, "start_made_by": "relaxation in the learned potential PET-OMat", "start_angstrom": {"symbols": ["Ta", "Ta", "Ta", "Ta", "Ta", "Ta", "Ta", "Ta", "Ta", "Ta", "Ta", "Ta", "Ta", "Ta", "Ta", "Ta", "Ta", "Ta", "Ta", "Ta", "Ta", "Ta", "Ta", "Ta", "Ta", "Ta", "Ta", "Ta", "Ta", "Ta", "Ta", "Ta", "Ta", "Ta", "Ta", "Ta", "Ta", "Ta", "Ta", "Ta", "Ta", "Ta", "Ta", "Ta", "Ta", "Ta", "Ta", "Ta", "Ta", "Ta", "Ta", "Ta", "Ta", "Ta", "Ta", "Ta", "Ta", "Ta", "Ta", "Ta", "Ta", "Ta", "Ta", "Ta", "Ta", "Ta", "Ta", "Ta", "Ta", "Ta", "Ta", "Ta", "Ta", "Ta", "Ta", "Ta", "Ta", "Ta", "Ta", "Ta"], "cell": [[9.348517, -0.0, 0.0], [0.0, 5.481054, 0.0], [0.0, 0.0, 28.438871]], "positions": [[5.85317, 3.288017, 21.998238], [8.190299, 1.697845, 22.157247], [5.85317, 0.303761, 23.309575], [8.190299, 4.204985, 23.75922], [5.85317, 2.772866, 24.645534], [8.190299, 1.244891, 25.220324], [5.85317, 5.255271, 26.006333], [8.190299, 3.755041, 26.669525], [5.85317, 2.259734, 27.398179], [8.190299, 0.774273, 28.089296], [1.178911, 4.753083, 0.368578], [3.51604, 3.267622, 1.059695], [1.178911, 1.772315, 1.788349], [3.51604, 0.272085, 2.45154], [1.178911, 4.282465, 3.23755], [3.51604, 2.75449, 3.81234], [1.178911, 1.322371, 4.698653], [3.51604, 5.223596, 5.148298], [1.178911, 3.829511, 6.300626], [3.51604, 2.239339, 6.459635], [5.85317, 0.54749, 20.679071], [3.51604, 4.438372, 20.520062], [5.85317, 3.044288, 19.367734], [3.51604, 1.464458, 18.918089], [5.85317, 0.032339, 18.031776], [3.51604, 3.985418, 17.456985], [5.85317, 2.514744, 16.670976], [3.51604, 1.014514, 16.007784], [5.85317, 5.000261, 15.27913], [3.51604, 3.5148, 14.588013], [5.85317, 2.012556, 13.86986], [3.51604, 0.527095, 13.178743], [5.85317, 4.512842, 12.450089], [3.51604, 3.012612, 11.786898], [5.85317, 1.541938, 11.000888], [3.51604, 5.495017, 10.426098], [5.85317, 4.062898, 9.539785], [3.51604, 2.483068, 9.09014], [5.85317, 1.088984, 7.937812], [3.51604, 4.979866, 7.778803], [1.178911, 3.288017, 21.998238], [3.51604, 1.697845, 22.157247], [1.178911, 0.303761, 23.309575], [3.51604, 4.204985, 23.75922], [1.178911, 2.772866, 24.645534], [3.51604, 1.244891, 25.220324], [1.178911, 5.255271, 26.006333], [3.51604, 3.755041, 26.669525], [1.178911, 2.259734, 27.398179], [3.51604, 0.774273, 28.089296], [5.85317, 4.753083, 0.368578], [8.190299, 3.267622, 1.059695], [5.85317, 1.772315, 1.788349], [8.190299, 0.272085, 2.45154], [5.85317, 4.282465, 3.23755], [8.190299, 2.75449, 3.81234], [5.85317, 1.322371, 4.698653], [8.190299, 5.223596, 5.148298], [5.85317, 3.829511, 6.300626], [8.190299, 2.239339, 6.459635], [1.178911, 0.54749, 20.679071], [8.190299, 4.438372, 20.520062], [1.178911, 3.044288, 19.367734], [8.190299, 1.464458, 18.918089], [1.178911, 0.032339, 18.031776], [8.190299, 3.985418, 17.456985], [1.178911, 2.514744, 16.670976], [8.190299, 1.014514, 16.007784], [1.178911, 5.000261, 15.27913], [8.190299, 3.5148, 14.588013], [1.178911, 2.012556, 13.86986], [8.190299, 0.527095, 13.178743], [1.178911, 4.512842, 12.450089], [8.190299, 3.012612, 11.786898], [1.178911, 1.541938, 11.000888], [8.190299, 5.495017, 10.426098], [1.178911, 4.062898, 9.539785], [8.190299, 2.483068, 9.09014], [1.178911, 1.088984, 7.937812], [8.190299, 4.979866, 7.778803]]}, "relaxed_by_dft_angstrom": {"symbols": ["Ta", "Ta", "Ta", "Ta", "Ta", "Ta", "Ta", "Ta", "Ta", "Ta", "Ta", "Ta", "Ta", "Ta", "Ta", "Ta", "Ta", "Ta", "Ta", "Ta", "Ta", "Ta", "Ta", "Ta", "Ta", "Ta", "Ta", "Ta", "Ta", "Ta", "Ta", "Ta", "Ta", "Ta", "Ta", "Ta", "Ta", "Ta", "Ta", "Ta", "Ta", "Ta", "Ta", "Ta", "Ta", "Ta", "Ta", "Ta", "Ta", "Ta", "Ta", "Ta", "Ta", "Ta", "Ta", "Ta", "Ta", "Ta", "Ta", "Ta", "Ta", "Ta", "Ta", "Ta", "Ta", "Ta", "Ta", "Ta", "Ta", "Ta", "Ta", "Ta", "Ta", "Ta", "Ta", "Ta", "Ta", "Ta", "Ta", "Ta"], "cell": [[9.348517, 0.0, 0.0], [0.0, 5.481054, 0.0], [0.0, 0.0, 28.438871]], "positions": [[5.85317, 3.276907, 22.007312], [8.190299, 1.690925, 22.125969], [5.85317, 0.286751, 23.280063], [8.190299, 4.209502, 23.778379], [5.85317, 2.76092, 24.634595], [8.190299, 1.24872, 25.24678], [5.85317, 5.25203, 25.992654], [8.190299, 3.761861, 26.69059], [5.85317, 2.259478, 27.392755], [8.190299, 0.776285, 28.102519], [1.178911, 4.751072, 0.355355], [3.51604, 3.267878, 1.065118], [1.178911, 1.765496, 1.767283], [3.51604, 0.275326, 2.46522], [1.178911, 4.278636, 3.211094], [3.51604, 2.766436, 3.823278], [1.178911, 1.317854, 4.679494], [3.51604, 5.240605, 5.17781], [1.178911, 3.836431, 6.331905], [3.51604, 2.250449, 6.450561], [5.85317, 0.53638, 20.669997], [3.51604, 4.431452, 20.55134], [5.85317, 3.027278, 19.397246], [3.51604, 1.468975, 18.89893], [5.85317, 0.020393, 18.042714], [3.51604, 3.989247, 17.430529], [5.85317, 2.511503, 16.684655], [3.51604, 1.021334, 15.986719], [5.85317, 5.000005, 15.284554], [3.51604, 3.516812, 14.57479], [5.85317, 2.010545, 13.883083], [3.51604, 0.527351, 13.17332], [5.85317, 4.506023, 12.471155], [3.51604, 3.015853, 11.773218], [5.85317, 1.538109, 11.027344], [3.51604, 5.506963, 10.41516], [5.85317, 4.058381, 9.558944], [3.51604, 2.500078, 9.060628], [5.85317, 1.095904, 7.906533], [3.51604, 4.990976, 7.787877], [1.178911, 3.276907, 22.007312], [3.51604, 1.690925, 22.125969], [1.178911, 0.286751, 23.280063], [3.51604, 4.209502, 23.778379], [1.178911, 2.76092, 24.634595], [3.51604, 1.24872, 25.24678], [1.178911, 5.25203, 25.992654], [3.51604, 3.761861, 26.69059], [1.178911, 2.259478, 27.392755], [3.51604, 0.776285, 28.102519], [5.85317, 4.751072, 0.355355], [8.190299, 3.267878, 1.065118], [5.85317, 1.765496, 1.767283], [8.190299, 0.275326, 2.46522], [5.85317, 4.278636, 3.211094], [8.190299, 2.766436, 3.823278], [5.85317, 1.317854, 4.679494], [8.190299, 5.240605, 5.17781], [5.85317, 3.836431, 6.331905], [8.190299, 2.250449, 6.450561], [1.178911, 0.53638, 20.669997], [8.190299, 4.431452, 20.55134], [1.178911, 3.027278, 19.397246], [8.190299, 1.468975, 18.89893], [1.178911, 0.020393, 18.042714], [8.190299, 3.989247, 17.430529], [1.178911, 2.511503, 16.684655], [8.190299, 1.021334, 15.986719], [1.178911, 5.000005, 15.284554], [8.190299, 3.516812, 14.57479], [1.178911, 2.010545, 13.883083], [8.190299, 0.527351, 13.17332], [1.178911, 4.506023, 12.471155], [8.190299, 3.015853, 11.773218], [1.178911, 1.538109, 11.027344], [8.190299, 5.506963, 10.41516], [1.178911, 4.058381, 9.558944], [8.190299, 2.500078, 9.060628], [1.178911, 1.095904, 7.906533], [8.190299, 4.990976, 7.787877]]}}, {"cell": "Σ11(332) tilt boundary with one Ti", "site": "in place of one Ta, 0.4 Å from site 3, 12 neighbours at 2.61–3.26 Å and the next at 4.34", "energy_from_the_grain_eV": -0.506, "k_mesh": [4, 6, 1], "energy_eV": -788097.7128651653, "stress_GPa": [[-0.7944, -0.0, -0.0], [-0.0, 0.0003, -0.1106], [-0.0, -0.1106, 0.9242]], "total_site_moment_bohr_magnetons": 0.0, "start_made_by": "relaxation in the learned potential PET-OMat", "start_angstrom": {"symbols": ["Ta", "Ta", "Ta", "Ta", "Ta", "Ta", "Ta", "Ta", "Ta", "Ta", "Ta", "Ta", "Ta", "Ta", "Ta", "Ta", "Ta", "Ta", "Ta", "Ta", "Ta", "Ta", "Ta", "Ta", "Ta", "Ta", "Ta", "Ta", "Ta", "Ta", "Ta", "Ta", "Ta", "Ta", "Ta", "Ta", "Ta", "Ta", "Ta", "Ta", "Ta", "Ta", "Ta", "Ta", "Ta", "Ta", "Ta", "Ta", "Ta", "Ta", "Ta", "Ta", "Ta", "Ta", "Ta", "Ta", "Ta", "Ti", "Ta", "Ta", "Ta", "Ta", "Ta", "Ta", "Ta", "Ta", "Ta", "Ta", "Ta", "Ta", "Ta", "Ta", "Ta", "Ta", "Ta", "Ta", "Ta", "Ta", "Ta", "Ta"], "cell": [[9.348517, 0.0, 0.0], [0.0, 5.481054, 0.0], [0.0, 0.0, 28.438871]], "positions": [[5.85691, 3.0, 21.889023], [8.193998, 1.428415, 22.328365], [5.857266, -0.018548, 23.195369], [8.193998, 3.961631, 23.836452], [5.857179, 2.469918, 24.578956], [8.193998, 0.987694, 25.291313], [5.857033, 4.963557, 25.973772], [8.193998, 3.489749, 26.702854], [5.857663, 1.978748, 27.395533], [8.193998, 0.493652, 28.109225], [1.182551, 4.478482, 0.373177], [3.51974, 2.973696, 1.04407], [1.177773, 1.503069, 1.823321], [3.51974, -0.022643, 2.402422], [1.170799, 4.028046, 3.289175], [3.51974, 2.458683, 3.736895], [1.163094, 1.053413, 4.926544], [3.51974, 4.996692, 5.05286], [1.17217, 3.87659, 6.574297], [3.51974, 2.29261, 6.337641], [5.858163, 0.515309, 20.559604], [3.51974, 4.408972, 20.805971], [5.857306, 3.297918, 19.273574], [3.51974, 1.725776, 19.115694], [5.856359, 0.331438, 17.945845], [3.51974, 4.239454, 17.479755], [5.857805, 2.805725, 16.613281], [3.51974, 1.28037, 16.018525], [5.857817, 5.289106, 15.246753], [3.51974, 3.787603, 14.572106], [5.85837, 2.291369, 13.864383], [3.51974, 0.807269, 13.156646], [5.858674, 4.780082, 12.464303], [3.51974, 3.306424, 11.737918], [5.859815, 1.801022, 11.050343], [3.51974, 5.802458, 10.344545], [5.859883, 4.311781, 9.599818], [3.51974, 2.812882, 8.963917], [5.863533, 1.359832, 8.089917], [3.51974, 5.278511, 7.660295], [1.182569, 3.0, 21.889023], [3.51974, 1.429013, 22.326079], [1.182213, -0.018548, 23.195369], [3.51974, 3.961359, 23.834023], [1.1823, 2.469918, 24.578956], [3.51974, 0.987434, 25.287814], [1.182446, 4.963557, 25.973772], [3.51974, 3.487903, 26.701283], [1.181816, 1.978748, 27.395533], [3.51974, 0.49336, 28.100294], [5.856928, 4.478482, 0.373177], [8.193998, 2.979513, 1.043623], [5.861706, 1.503069, 1.823321], [8.193998, -0.028646, 2.422476], [5.86868, 4.028046, 3.289175], [8.193998, 2.457055, 3.729104], [5.876385, 1.053413, 4.926544], [8.193998, 4.964025, 5.03191], [5.867309, 3.87659, 6.574297], [8.193998, 2.29694, 6.325808], [1.181316, 0.515309, 20.559604], [8.193998, 4.40619, 20.811399], [1.182173, 3.297918, 19.273574], [8.193998, 1.726179, 19.114508], [1.18312, 0.331438, 17.945845], [8.193998, 4.24143, 17.480723], [1.181674, 2.805725, 16.613281], [8.193998, 1.281165, 16.016676], [1.181662, 5.289106, 15.246753], [8.193998, 3.789016, 14.569694], [1.181109, 2.291369, 13.864383], [8.193998, 0.808385, 13.149816], [1.180805, 4.780082, 12.464303], [8.193998, 3.309739, 11.729614], [1.179664, 1.801022, 11.050343], [8.193998, 5.804749, 10.322962], [1.179596, 4.311781, 9.599818], [8.193998, 2.822548, 8.947511], [1.175946, 1.359832, 8.089917], [8.193998, 5.277345, 7.60993]]}, "relaxed_by_dft_angstrom": {"symbols": ["Ta", "Ta", "Ta", "Ta", "Ta", "Ta", "Ta", "Ta", "Ta", "Ta", "Ta", "Ta", "Ta", "Ta", "Ta", "Ta", "Ta", "Ta", "Ta", "Ta", "Ta", "Ta", "Ta", "Ta", "Ta", "Ta", "Ta", "Ta", "Ta", "Ta", "Ta", "Ta", "Ta", "Ta", "Ta", "Ta", "Ta", "Ta", "Ta", "Ta", "Ta", "Ta", "Ta", "Ta", "Ta", "Ta", "Ta", "Ta", "Ta", "Ta", "Ta", "Ta", "Ta", "Ta", "Ta", "Ta", "Ta", "Ti", "Ta", "Ta", "Ta", "Ta", "Ta", "Ta", "Ta", "Ta", "Ta", "Ta", "Ta", "Ta", "Ta", "Ta", "Ta", "Ta", "Ta", "Ta", "Ta", "Ta", "Ta", "Ta"], "cell": [[9.348517, 0.0, 0.0], [0.0, 5.481054, 0.0], [0.0, 0.0, 28.438871]], "positions": [[5.85539, 3.012368, 21.862858], [8.193998, 1.453226, 22.369567], [5.856832, 0.00089, 23.219845], [8.193998, 3.968535, 23.837474], [5.856975, 2.486453, 24.580014], [8.193998, 0.994098, 25.281399], [5.856005, 4.972033, 25.981958], [8.193998, 3.488106, 26.690675], [5.85702, 1.978913, 27.385777], [8.193998, 0.496034, 28.095338], [1.18209, 4.479201, 0.366112], [3.51974, 2.986059, 1.053544], [1.176528, 1.511886, 1.812156], [3.51974, -0.001103, 2.41019], [1.167882, 4.042748, 3.300001], [3.51974, 2.478961, 3.755386], [1.158763, 1.075842, 4.939947], [3.51974, 5.006995, 5.032759], [1.167642, 3.871322, 6.514922], [3.51974, 2.283453, 6.354805], [5.858313, 0.529129, 20.586685], [3.51974, 4.424158, 20.722061], [5.857818, 3.283683, 19.250803], [3.51974, 1.699018, 19.13828], [5.856628, 0.302729, 17.97198], [3.51974, 4.225356, 17.483443], [5.857329, 2.781891, 16.620837], [3.51974, 1.270857, 16.008853], [5.857478, 5.277748, 15.260802], [3.51974, 3.790044, 14.562512], [5.858718, 2.289546, 13.860229], [3.51974, 0.808123, 13.149203], [5.858473, 4.783361, 12.456959], [3.51974, 3.300039, 11.748129], [5.859875, 1.797263, 11.043478], [3.51974, 5.787659, 10.350555], [5.859285, 4.308988, 9.602021], [3.51974, 2.795124, 8.990693], [5.866812, 1.344675, 8.139119], [3.51974, 5.274022, 7.639068], [1.18409, 3.012368, 21.862858], [3.51974, 1.452951, 22.371165], [1.182647, 0.00089, 23.219845], [3.51974, 3.968326, 23.839304], [1.182504, 2.486453, 24.580014], [3.51974, 0.995618, 25.283083], [1.183474, 4.972033, 25.981958], [3.51974, 3.488997, 26.694378], [1.182459, 1.978913, 27.385777], [3.51974, 0.497351, 28.097727], [5.857389, 4.479201, 0.366112], [8.193998, 2.989147, 1.044791], [5.862951, 1.511886, 1.812156], [8.193998, -0.011831, 2.410379], [5.871597, 4.042748, 3.300001], [8.193998, 2.457622, 3.73763], [5.880716, 1.075842, 4.939947], [8.193998, 4.934695, 5.002533], [5.871838, 3.871322, 6.514922], [8.193998, 2.279852, 6.347754], [1.181166, 0.529129, 20.586685], [8.193998, 4.421547, 20.726061], [1.181661, 3.283683, 19.250803], [8.193998, 1.696743, 19.13295], [1.182851, 0.302729, 17.97198], [8.193998, 4.225899, 17.483079], [1.18215, 2.781891, 16.620837], [8.193998, 1.271491, 16.008441], [1.182001, 5.277748, 15.260802], [8.193998, 3.79194, 14.562363], [1.180761, 2.289546, 13.860229], [8.193998, 0.810303, 13.144223], [1.181006, 4.783361, 12.456959], [8.193998, 3.303781, 11.740438], [1.179604, 1.797263, 11.043478], [8.193998, 5.790451, 10.33106], [1.180194, 4.308988, 9.602021], [8.193998, 2.809499, 8.975853], [1.172667, 1.344675, 8.139119], [8.193998, 5.273832, 7.586543]]}}, {"cell": "Σ11(332) tilt boundary with one Ti", "site": "in place of one Ta, with the grains slid, 12 neighbours at 2.83–3.34 Å and the next at 3.61", "energy_from_the_grain_eV": -0.296, "k_mesh": [4, 6, 1], "energy_eV": -788097.5045242668, "stress_GPa": [[-0.9907, -0.0, -0.0], [-0.0, -0.1413, -0.0908], [-0.0, -0.0908, 0.6104]], "total_site_moment_bohr_magnetons": 0.0, "start_made_by": "relaxation in the learned potential PET-OMat", "start_angstrom": {"symbols": ["Ta", "Ta", "Ta", "Ta", "Ta", "Ta", "Ta", "Ta", "Ta", "Ta", "Ta", "Ta", "Ta", "Ta", "Ta", "Ta", "Ta", "Ta", "Ta", "Ta", "Ta", "Ta", "Ta", "Ta", "Ta", "Ta", "Ta", "Ta", "Ta", "Ta", "Ta", "Ta", "Ta", "Ta", "Ta", "Ta", "Ta", "Ta", "Ta", "Ta", "Ta", "Ta", "Ta", "Ta", "Ta", "Ta", "Ta", "Ta", "Ta", "Ta", "Ta", "Ta", "Ta", "Ta", "Ta", "Ta", "Ta", "Ta", "Ta", "Ta", "Ta", "Ta", "Ta", "Ta", "Ta", "Ta", "Ta", "Ta", "Ta", "Ta", "Ta", "Ta", "Ta", "Ta", "Ti", "Ta", "Ta", "Ta", "Ta", "Ta"], "cell": [[9.348517, 0.0, 0.0], [0.0, 5.481054, 0.0], [0.0, 0.0, 28.438871]], "positions": [[5.856869, 3.034225, 22.225517], [8.193788, 1.4571, 21.734536], [5.856869, 0.533784, 23.498304], [8.193925, 4.445416, 23.387904], [5.856869, 3.279279, 24.837483], [8.19391, 1.704139, 25.033403], [5.856869, 5.785446, 26.144323], [8.193854, 4.216207, 26.628818], [5.856869, 2.777657, 27.489836], [8.193576, 1.25248, 28.083449], [1.182611, 5.25975, 0.402711], [3.520359, 3.762257, 1.085108], [1.182611, 2.260282, 1.785973], [3.520489, 0.784997, 2.513718], [1.182611, 4.756636, 3.189227], [3.521959, 3.288168, 3.919792], [1.182611, 1.77556, 4.615226], [3.520467, 5.780449, 5.332845], [1.182611, 4.298113, 6.10353], [3.513831, 2.777345, 6.656446], [5.856869, 0.020015, 20.870833], [3.520033, 3.975431, 20.337089], [5.856869, 2.494529, 19.548276], [3.520226, 1.014327, 18.836596], [5.856869, -0.497374, 18.137338], [3.521474, 3.513371, 17.409594], [5.856869, 2.003123, 16.730122], [3.520764, 0.528285, 16.005804], [5.856869, 4.505955, 15.301267], [3.517681, 3.008149, 14.622726], [5.856869, 1.533616, 13.850131], [3.521059, 0.005819, 13.272644], [5.856869, 4.049714, 12.39647], [3.536051, 2.476066, 11.933917], [5.856869, 1.038616, 10.758295], [3.463615, 4.988404, 10.629506], [5.856869, 3.810563, 9.200918], [3.493662, 2.258235, 9.28211], [5.856869, 1.349619, 7.515483], [3.540485, 5.243428, 8.016392], [1.182611, 3.034068, 22.225597], [3.519951, 1.4571, 21.734536], [1.182611, 0.533669, 23.497945], [3.519814, 4.445416, 23.387904], [1.182611, 3.278963, 24.837316], [3.519829, 1.704139, 25.033403], [1.182611, 5.784997, 26.143646], [3.519885, 4.216207, 26.628818], [1.182611, 2.776946, 27.489283], [3.520163, 1.25248, 28.083449], [5.856869, 5.260243, 0.403917], [8.19338, 3.762257, 1.085108], [5.856869, 2.261214, 1.789076], [8.19325, 0.784997, 2.513718], [5.856869, 4.75881, 3.194027], [8.19178, 3.288168, 3.919792], [5.856869, 1.777708, 4.62054], [8.193272, 5.780449, 5.332845], [5.856869, 4.298734, 6.126813], [8.199908, 2.777345, 6.656446], [1.182611, 0.019602, 20.870876], [8.193705, 3.975431, 20.337089], [1.182611, 2.494096, 19.549397], [8.193513, 1.014327, 18.836596], [1.182611, -0.498707, 18.139352], [8.192265, 3.513371, 17.409594], [1.182611, 2.002641, 16.735271], [8.192975, 0.528285, 16.005804], [1.182611, 4.505122, 15.305109], [8.196057, 3.008149, 14.622726], [1.182611, 1.53721, 13.875029], [8.19268, 0.005819, 13.272644], [1.182611, 4.041741, 12.406022], [8.177687, 2.476066, 11.933917], [1.182611, 1.151671, 10.838886], [8.250123, 4.988404, 10.629506], [1.182611, 3.859973, 9.099994], [8.220077, 2.258235, 9.28211], [1.182611, 1.330266, 7.512354], [8.173254, 5.243428, 8.016392]]}, "relaxed_by_dft_angstrom": {"symbols": ["Ta", "Ta", "Ta", "Ta", "Ta", "Ta", "Ta", "Ta", "Ta", "Ta", "Ta", "Ta", "Ta", "Ta", "Ta", "Ta", "Ta", "Ta", "Ta", "Ta", "Ta", "Ta", "Ta", "Ta", "Ta", "Ta", "Ta", "Ta", "Ta", "Ta", "Ta", "Ta", "Ta", "Ta", "Ta", "Ta", "Ta", "Ta", "Ta", "Ta", "Ta", "Ta", "Ta", "Ta", "Ta", "Ta", "Ta", "Ta", "Ta", "Ta", "Ta", "Ta", "Ta", "Ta", "Ta", "Ta", "Ta", "Ta", "Ta", "Ta", "Ta", "Ta", "Ta", "Ta", "Ta", "Ta", "Ta", "Ta", "Ta", "Ta", "Ta", "Ta", "Ta", "Ta", "Ti", "Ta", "Ta", "Ta", "Ta", "Ta"], "cell": [[9.348517, 0.0, 0.0], [0.0, 5.481054, 0.0], [0.0, 0.0, 28.438871]], "positions": [[5.856869, 3.025486, 22.247408], [8.194116, 1.469436, 21.746273], [5.856869, 0.534111, 23.521793], [8.194096, 4.429954, 23.393342], [5.856869, 3.279043, 24.857668], [8.194251, 1.691891, 24.972935], [5.856869, 5.768463, 26.130295], [8.193939, 4.208794, 26.626402], [5.856869, 2.759527, 27.483991], [8.194258, 1.246582, 28.095196], [1.182611, 5.249084, 0.402503], [3.519489, 3.758975, 1.100248], [1.182611, 2.255479, 1.80058], [3.519447, 0.772384, 2.51151], [1.182611, 4.745331, 3.204573], [3.520964, 3.264014, 3.913411], [1.182611, 1.760877, 4.619885], [3.519589, 5.748802, 5.310984], [1.182611, 4.27304, 6.059944], [3.520853, 2.756432, 6.662442], [5.856869, 0.020329, 20.893192], [3.519372, 3.991236, 20.277235], [5.856869, 2.512665, 19.534769], [3.519116, 1.025412, 18.834589], [5.856869, -0.477018, 18.13498], [3.520904, 3.522312, 17.421784], [5.856869, 2.014381, 16.734712], [3.518786, 0.535875, 16.021152], [5.856869, 4.510994, 15.318609], [3.517074, 3.023952, 14.622654], [5.856869, 1.552095, 13.876208], [3.529464, 0.042417, 13.266334], [5.856869, 4.075108, 12.405683], [3.524606, 2.519044, 11.904453], [5.856869, 1.09451, 10.764516], [3.491419, 5.010852, 10.640965], [5.856869, 3.816345, 9.222017], [3.495724, 2.234961, 9.281753], [5.856869, 1.317034, 7.54083], [3.534275, 5.218917, 8.024559], [1.182611, 3.025746, 22.246536], [3.519623, 1.469436, 21.746273], [1.182611, 0.534949, 23.520198], [3.519643, 4.429954, 23.393342], [1.182611, 3.279597, 24.856998], [3.519488, 1.691891, 24.972935], [1.182611, 5.768911, 26.129378], [3.5198, 4.208794, 26.626402], [1.182611, 2.758838, 27.483142], [3.519481, 1.246582, 28.095196], [5.856869, 5.249591, 0.402434], [8.194249, 3.758975, 1.100248], [5.856869, 2.255627, 1.802512], [8.194292, 0.772384, 2.51151], [5.856869, 4.747527, 3.203931], [8.192775, 3.264014, 3.913411], [5.856869, 1.761221, 4.618113], [8.19415, 5.748802, 5.310984], [5.856869, 4.273286, 6.065785], [8.192885, 2.756432, 6.662442], [1.182611, 0.020676, 20.891822], [8.194366, 3.991236, 20.277235], [1.182611, 2.513426, 19.534546], [8.194623, 1.025412, 18.834589], [1.182611, -0.479022, 18.132606], [8.192834, 3.522312, 17.421784], [1.182611, 2.016022, 16.731941], [8.194952, 0.535875, 16.021152], [1.182611, 4.515083, 15.314921], [8.196665, 3.023952, 14.622654], [1.182611, 1.553594, 13.872589], [8.184274, 0.042417, 13.266334], [1.182611, 4.086218, 12.394727], [8.189132, 2.519044, 11.904453], [1.182611, 1.165541, 10.766756], [8.222319, 5.010852, 10.640965], [1.182611, 3.853482, 9.181804], [8.218015, 2.234961, 9.281753], [1.182611, 1.306537, 7.545173], [8.179464, 5.218917, 8.024559]]}}, {"cell": "Σ11(332) tilt boundary with one Ti", "site": "in place of one Ta, 0.0 Å from site 8, 14 neighbours at 2.86–3.29 Å and the next at 4.58", "energy_from_the_grain_eV": -0.046, "k_mesh": [4, 6, 1], "energy_eV": -788097.2538148753, "stress_GPa": [[-1.0315, -0.0, -0.0], [-0.0, -0.1189, -0.0579], [-0.0, -0.0579, 0.694]], "total_site_moment_bohr_magnetons": 0.0, "start_made_by": "relaxation in the learned potential PET-OMat", "start_angstrom": {"symbols": ["Ta", "Ta", "Ta", "Ta", "Ta", "Ta", "Ta", "Ta", "Ta", "Ta", "Ta", "Ta", "Ti", "Ta", "Ta", "Ta", "Ta", "Ta", "Ta", "Ta", "Ta", "Ta", "Ta", "Ta", "Ta", "Ta", "Ta", "Ta", "Ta", "Ta", "Ta", "Ta", "Ta", "Ta", "Ta", "Ta", "Ta", "Ta", "Ta", "Ta", "Ta", "Ta", "Ta", "Ta", "Ta", "Ta", "Ta", "Ta", "Ta", "Ta", "Ta", "Ta", "Ta", "Ta", "Ta", "Ta", "Ta", "Ta", "Ta", "Ta", "Ta", "Ta", "Ta", "Ta", "Ta", "Ta", "Ta", "Ta", "Ta", "Ta", "Ta", "Ta", "Ta", "Ta", "Ta", "Ta", "Ta", "Ta", "Ta", "Ta"], "cell": [[9.348517, 0.0, 0.0], [0.0, 5.481054, 0.0], [0.0, 0.0, 28.438871]], "positions": [[5.856869, 3.267593, 22.008489], [8.194118, 1.680901, 22.148527], [5.856869, 0.271095, 23.279213], [8.193928, 4.196796, 23.792002], [5.856869, 2.744393, 24.638633], [8.194367, 1.236022, 25.261105], [5.856869, 5.235832, 25.993915], [8.194763, 3.748855, 26.700095], [5.856869, 2.244242, 27.401856], [8.203311, 0.761698, 28.114341], [1.18261, 4.724483, 0.370326], [3.517961, 3.2509, 1.064791], [1.18261, 1.750809, 1.783611], [3.518674, 0.259049, 2.45986], [1.18261, 4.282587, 3.212859], [3.500319, 2.750373, 3.81027], [1.18261, 1.316941, 4.70307], [3.517466, 5.229508, 5.166962], [1.18261, 3.834188, 6.350468], [3.521452, 2.247031, 6.440377], [5.856869, 0.549465, 20.668098], [3.519708, 4.442814, 20.57287], [5.856869, 3.044411, 19.397005], [3.519579, 1.482085, 18.907883], [5.856869, 0.035393, 18.042744], [3.519605, 4.000645, 17.438234], [5.856869, 2.525383, 16.686474], [3.519629, 1.033622, 15.991445], [5.856869, 5.013624, 15.287425], [3.519727, 3.530629, 14.577583], [5.856869, 2.024391, 13.886713], [3.519857, 0.543416, 13.174456], [5.856869, 4.52038, 12.475439], [3.519887, 3.034182, 11.771342], [5.856869, 1.552732, 11.033414], [3.519725, 5.527723, 10.410575], [5.856869, 4.075405, 9.566231], [3.519976, 2.523082, 9.053616], [5.856869, 1.11279, 7.925478], [3.518116, 5.011972, 7.779038], [1.18261, 3.268786, 22.011198], [3.51962, 1.680901, 22.148527], [1.18261, 0.272295, 23.281249], [3.51981, 4.196796, 23.792002], [1.18261, 2.744642, 24.63945], [3.519371, 1.236022, 25.261105], [1.18261, 5.237608, 26.000464], [3.518975, 3.748855, 26.700095], [1.18261, 2.246288, 27.399713], [3.510426, 0.761698, 28.114341], [5.856869, 4.742307, 0.361959], [8.195777, 3.2509, 1.064791], [5.856869, 1.752991, 1.77525], [8.195064, 0.259049, 2.45986], [5.856869, 4.261895, 3.220539], [8.213419, 2.750373, 3.81027], [5.856869, 1.308721, 4.68734], [8.196272, 5.229508, 5.166962], [5.856869, 3.833883, 6.357737], [8.192285, 2.247031, 6.440377], [1.18261, 0.549298, 20.670015], [8.19403, 4.442814, 20.57287], [1.18261, 3.044032, 19.398854], [8.194159, 1.482085, 18.907883], [1.18261, 0.035065, 18.043942], [8.194132, 4.000645, 17.438234], [1.18261, 2.525212, 16.687368], [8.194109, 1.033622, 15.991445], [1.18261, 5.013419, 15.288033], [8.194011, 3.530629, 14.577583], [1.18261, 2.024337, 13.887344], [8.193881, 0.543416, 13.174456], [1.18261, 4.520533, 12.476313], [8.193851, 3.034182, 11.771342], [1.18261, 1.553504, 11.034798], [8.194013, 5.527723, 10.410575], [1.18261, 4.076867, 9.568397], [8.193761, 2.523082, 9.053616], [1.18261, 1.117862, 7.934629], [8.195622, 5.011972, 7.779038]]}, "relaxed_by_dft_angstrom": {"symbols": ["Ta", "Ta", "Ta", "Ta", "Ta", "Ta", "Ta", "Ta", "Ta", "Ta", "Ta", "Ta", "Ti", "Ta", "Ta", "Ta", "Ta", "Ta", "Ta", "Ta", "Ta", "Ta", "Ta", "Ta", "Ta", "Ta", "Ta", "Ta", "Ta", "Ta", "Ta", "Ta", "Ta", "Ta", "Ta", "Ta", "Ta", "Ta", "Ta", "Ta", "Ta", "Ta", "Ta", "Ta", "Ta", "Ta", "Ta", "Ta", "Ta", "Ta", "Ta", "Ta", "Ta", "Ta", "Ta", "Ta", "Ta", "Ta", "Ta", "Ta", "Ta", "Ta", "Ta", "Ta", "Ta", "Ta", "Ta", "Ta", "Ta", "Ta", "Ta", "Ta", "Ta", "Ta", "Ta", "Ta", "Ta", "Ta", "Ta", "Ta"], "cell": [[9.348517, 0.0, 0.0], [0.0, 5.481054, 0.0], [0.0, 0.0, 28.438871]], "positions": [[5.856869, 3.274317, 22.012346], [8.194035, 1.687578, 22.137102], [5.856869, 0.279341, 23.28974], [8.193698, 4.202235, 23.786761], [5.856869, 2.753159, 24.641829], [8.193808, 1.24005, 25.257588], [5.856869, 5.237679, 25.993733], [8.195037, 3.748469, 26.698346], [5.856869, 2.242663, 27.401729], [8.20438, 0.762194, 28.116407], [1.18261, 4.716572, 0.361161], [3.524926, 3.254854, 1.068266], [1.18261, 1.747578, 1.775147], [3.525289, 0.260664, 2.46543], [1.18261, 4.283735, 3.208022], [3.502009, 2.754469, 3.814231], [1.18261, 1.321821, 4.703463], [3.516099, 5.238091, 5.169936], [1.18261, 3.835742, 6.345108], [3.519227, 2.249757, 6.445993], [5.856869, 0.538647, 20.681778], [3.519964, 4.433872, 20.554056], [5.856869, 3.032521, 19.401017], [3.519506, 1.477597, 18.907959], [5.856869, 0.030735, 18.050564], [3.520193, 4.00101, 17.435433], [5.856869, 2.524627, 16.689288], [3.5199, 1.035947, 15.991269], [5.856869, 5.015094, 15.289501], [3.519709, 3.534162, 14.578801], [5.856869, 2.027649, 13.886871], [3.519609, 0.544468, 13.175914], [5.856869, 4.523156, 12.475008], [3.51998, 3.03246, 11.774978], [5.856869, 1.553012, 11.031827], [3.518701, 5.524249, 10.41578], [5.856869, 4.072665, 9.567965], [3.520156, 2.5157, 9.058074], [5.856869, 1.107174, 7.921172], [3.521205, 5.001876, 7.784268], [1.18261, 3.273578, 22.013674], [3.519703, 1.687578, 22.137102], [1.18261, 0.279594, 23.286275], [3.52004, 4.202235, 23.786761], [1.18261, 2.749312, 24.639534], [3.51993, 1.24005, 25.257588], [1.18261, 5.240148, 26.002397], [3.518701, 3.748469, 26.698346], [1.18261, 2.247245, 27.389106], [3.509358, 0.762194, 28.116407], [5.856869, 4.738829, 0.359584], [8.188812, 3.254854, 1.068266], [5.856869, 1.75252, 1.772735], [8.188448, 0.260664, 2.46543], [5.856869, 4.262888, 3.216421], [8.211728, 2.754469, 3.814231], [5.856869, 1.310732, 4.685311], [8.197639, 5.238091, 5.169936], [5.856869, 3.839298, 6.350215], [8.194511, 2.249757, 6.445993], [1.18261, 0.537262, 20.676329], [8.193774, 4.433872, 20.554056], [1.18261, 3.035095, 19.401371], [8.194232, 1.477597, 18.907959], [1.18261, 0.031115, 18.048498], [8.193544, 4.00101, 17.435433], [1.18261, 2.524953, 16.689314], [8.193837, 1.035947, 15.991269], [1.18261, 5.015731, 15.288995], [8.194028, 3.534162, 14.578801], [1.18261, 2.027852, 13.887218], [8.194129, 0.544468, 13.175914], [1.18261, 4.52255, 12.475137], [8.193758, 3.03246, 11.774978], [1.18261, 1.553767, 11.031519], [8.195037, 5.524249, 10.41578], [1.18261, 4.071413, 9.567019], [8.193582, 2.5157, 9.058074], [1.18261, 1.107114, 7.925693], [8.192532, 5.001876, 7.784268]]}}, {"cell": "clean Σ5(310) tilt boundary", "k_mesh": [3, 3, 2], "energy_eV": -1073966.1591123475, "stress_GPa": [[4.445, -0.6152, -0.0], [-0.6152, 2.4712, -0.0], [-0.0, -0.0, -0.3537]], "total_site_moment_bohr_magnetons": 0.0, "start_made_by": "relaxation in the learned potential PET-OMat", "start_angstrom": {"symbols": ["Ta", "Ta", "Ta", "Ta", "Ta", "Ta", "Ta", "Ta", "Ta", "Ta", "Ta", "Ta", "Ta", "Ta", "Ta", "Ta", "Ta", "Ta", "Ta", "Ta", "Ta", "Ta", "Ta", "Ta", "Ta", "Ta", "Ta", "Ta", "Ta", "Ta", "Ta", "Ta", "Ta", "Ta", "Ta", "Ta", "Ta", "Ta", "Ta", "Ta", "Ta", "Ta", "Ta", "Ta", "Ta", "Ta", "Ta", "Ta", "Ta", "Ta", "Ta", "Ta", "Ta", "Ta", "Ta", "Ta", "Ta", "Ta", "Ta", "Ta", "Ta", "Ta", "Ta", "Ta", "Ta", "Ta", "Ta", "Ta", "Ta", "Ta", "Ta", "Ta", "Ta", "Ta", "Ta", "Ta", "Ta", "Ta", "Ta", "Ta", "Ta", "Ta", "Ta", "Ta", "Ta", "Ta", "Ta", "Ta", "Ta", "Ta", "Ta", "Ta", "Ta", "Ta", "Ta", "Ta", "Ta", "Ta", "Ta", "Ta", "Ta", "Ta", "Ta", "Ta", "Ta", "Ta", "Ta", "Ta"], "cell": [[9.9156, 0.0, 0.0], [0.0, 10.45196, 0.0], [0.0, 0.0, 19.384134]], "positions": [[1.905677, 3.169323, 15.113275], [3.270764, 1.072866, 16.340495], [3.306898, 4.195458, 17.277204], [1.675744, 2.128927, 18.342843], [9.922451, 0.007897, 19.390489], [3.295758, 3.112848, 1.054], [1.664604, 1.046316, 2.11964], [1.700738, 4.168909, 3.056348], [3.065825, 2.072451, 4.283569], [1.079377, 0.556333, 13.975636], [4.097064, 3.685856, 12.748415], [2.480598, 1.582468, 11.811707], [2.502044, 4.741917, 10.746067], [0.833151, 2.620887, 9.698422], [2.469458, 0.499858, 8.650776], [2.490904, 3.659306, 7.585136], [0.874438, 1.555919, 6.648428], [3.892125, 4.685441, 5.421208], [3.558277, 8.395303, 15.113275], [4.923364, 6.298846, 16.340495], [4.959498, 9.421438, 17.277204], [3.328344, 7.354907, 18.342843], [1.659451, 5.233877, 19.390489], [4.948358, 8.338828, 1.054], [3.317204, 6.272296, 2.11964], [3.353338, 9.394889, 3.056348], [4.718425, 7.298431, 4.283569], [2.731977, 5.782313, 13.975636], [5.749664, 8.911836, 12.748415], [4.133198, 6.808448, 11.811707], [4.154644, 9.967897, 10.746067], [2.485751, 7.846867, 9.698422], [4.122058, 5.725838, 8.650776], [4.143504, 8.885286, 7.585136], [2.527038, 6.781899, 6.648428], [5.544725, 9.911421, 5.421208], [5.210877, 3.169323, 15.113275], [6.575964, 1.072866, 16.340495], [6.612098, 4.195458, 17.277204], [4.980944, 2.128927, 18.342843], [3.312051, 0.007897, 19.390489], [6.600958, 3.112848, 1.054], [4.969804, 1.046316, 2.11964], [5.005938, 4.168909, 3.056348], [6.371025, 2.072451, 4.283569], [4.384577, 0.556333, 13.975636], [7.402264, 3.685856, 12.748415], [5.785798, 1.582468, 11.811707], [5.807244, 4.741917, 10.746067], [4.138351, 2.620887, 9.698422], [5.774658, 0.499858, 8.650776], [5.796104, 3.659306, 7.585136], [4.179638, 1.555919, 6.648428], [7.197325, 4.685441, 5.421208], [6.863477, 8.395303, 15.113275], [8.228564, 6.298846, 16.340495], [8.264698, 9.421438, 17.277204], [6.633544, 7.354907, 18.342843], [4.964651, 5.233877, 19.390489], [8.253558, 8.338828, 1.054], [6.622404, 6.272296, 2.11964], [6.658538, 9.394889, 3.056348], [8.023625, 7.298431, 4.283569], [6.037177, 5.782313, 13.975636], [9.054864, 8.911836, 12.748415], [7.438398, 6.808448, 11.811707], [7.459844, 9.967897, 10.746067], [5.790951, 7.846867, 9.698422], [7.427258, 5.725838, 8.650776], [7.448704, 8.885286, 7.585136], [5.832238, 6.781899, 6.648428], [8.849925, 9.911421, 5.421208], [8.516077, 3.169323, 15.113275], [9.881164, 1.072866, 16.340495], [9.917298, 4.195458, 17.277204], [8.286144, 2.128927, 18.342843], [6.617251, 0.007897, 19.390489], [9.906158, 3.112848, 1.054], [8.275004, 1.046316, 2.11964], [8.311138, 4.168909, 3.056348], [9.676225, 2.072451, 4.283569], [7.689777, 0.556333, 13.975636], [0.791864, 3.685856, 12.748415], [9.090998, 1.582468, 11.811707], [9.112444, 4.741917, 10.746067], [7.443551, 2.620887, 9.698422], [9.079858, 0.499858, 8.650776], [9.101304, 3.659306, 7.585136], [7.484838, 1.555919, 6.648428], [0.586925, 4.685441, 5.421208], [0.253077, 8.395303, 15.113275], [1.618164, 6.298846, 16.340495], [1.654298, 9.421438, 17.277204], [0.023144, 7.354907, 18.342843], [8.269851, 5.233877, 19.390489], [1.643158, 8.338828, 1.054], [9.927604, 6.272296, 2.11964], [0.048138, 9.394889, 3.056348], [1.413225, 7.298431, 4.283569], [9.342377, 5.782313, 13.975636], [2.444464, 8.911836, 12.748415], [0.827998, 6.808448, 11.811707], [0.849444, 9.967897, 10.746067], [9.096151, 7.846867, 9.698422], [0.816858, 5.725838, 8.650776], [0.838304, 8.885286, 7.585136], [9.137438, 6.781899, 6.648428], [2.239525, 9.911421, 5.421208]]}, "relaxed_by_dft_angstrom": {"symbols": ["Ta", "Ta", "Ta", "Ta", "Ta", "Ta", "Ta", "Ta", "Ta", "Ta", "Ta", "Ta", "Ta", "Ta", "Ta", "Ta", "Ta", "Ta", "Ta", "Ta", "Ta", "Ta", "Ta", "Ta", "Ta", "Ta", "Ta", "Ta", "Ta", "Ta", "Ta", "Ta", "Ta", "Ta", "Ta", "Ta", "Ta", "Ta", "Ta", "Ta", "Ta", "Ta", "Ta", "Ta", "Ta", "Ta", "Ta", "Ta", "Ta", "Ta", "Ta", "Ta", "Ta", "Ta", "Ta", "Ta", "Ta", "Ta", "Ta", "Ta", "Ta", "Ta", "Ta", "Ta", "Ta", "Ta", "Ta", "Ta", "Ta", "Ta", "Ta", "Ta", "Ta", "Ta", "Ta", "Ta", "Ta", "Ta", "Ta", "Ta", "Ta", "Ta", "Ta", "Ta", "Ta", "Ta", "Ta", "Ta", "Ta", "Ta", "Ta", "Ta", "Ta", "Ta", "Ta", "Ta", "Ta", "Ta", "Ta", "Ta", "Ta", "Ta", "Ta", "Ta", "Ta", "Ta", "Ta", "Ta"], "cell": [[9.9156, 0.0, 0.0], [0.0, 10.45196, 0.0], [0.0, 0.0, 19.384134]], "positions": [[1.894236, 3.07881, 15.076923], [3.283706, 1.064273, 16.367725], [3.313852, 4.16955, 17.258926], [1.668382, 2.124021, 18.364263], [9.922451, 0.007897, 19.390489], [3.30312, 3.117753, 1.03258], [1.65765, 1.072225, 2.137918], [1.687796, 4.177501, 3.029118], [3.077266, 2.162964, 4.31992], [1.067936, 0.46582, 14.011987], [4.110006, 3.677263, 12.721185], [2.487552, 1.55656, 11.829985], [2.494682, 4.737011, 10.724647], [0.833151, 2.620887, 9.698422], [2.47682, 0.504763, 8.672196], [2.48395, 3.685215, 7.566859], [0.861496, 1.564511, 6.675658], [3.903566, 4.775954, 5.384856], [3.546836, 8.30479, 15.076923], [4.936306, 6.290253, 16.367725], [4.966452, 9.39553, 17.258926], [3.320982, 7.350001, 18.364263], [1.659451, 5.233877, 19.390489], [4.95572, 8.343733, 1.03258], [3.31025, 6.298205, 2.137918], [3.340396, 9.403481, 3.029118], [4.729866, 7.388944, 4.31992], [2.720536, 5.6918, 14.011987], [5.762606, 8.903243, 12.721185], [4.140152, 6.78254, 11.829985], [4.147282, 9.962991, 10.724647], [2.485751, 7.846867, 9.698422], [4.12942, 5.730743, 8.672196], [4.13655, 8.911195, 7.566859], [2.514096, 6.790491, 6.675658], [5.556166, 10.001934, 5.384856], [5.199436, 3.07881, 15.076923], [6.588906, 1.064273, 16.367725], [6.619052, 4.16955, 17.258926], [4.973582, 2.124021, 18.364263], [3.312051, 0.007897, 19.390489], [6.60832, 3.117753, 1.03258], [4.96285, 1.072225, 2.137918], [4.992996, 4.177501, 3.029118], [6.382466, 2.162964, 4.31992], [4.373136, 0.46582, 14.011987], [7.415206, 3.677263, 12.721185], [5.792752, 1.55656, 11.829985], [5.799882, 4.737011, 10.724647], [4.138351, 2.620887, 9.698422], [5.78202, 0.504763, 8.672196], [5.78915, 3.685215, 7.566859], [4.166696, 1.564511, 6.675658], [7.208766, 4.775954, 5.384856], [6.852036, 8.30479, 15.076923], [8.241506, 6.290253, 16.367725], [8.271652, 9.39553, 17.258926], [6.626182, 7.350001, 18.364263], [4.964651, 5.233877, 19.390489], [8.26092, 8.343733, 1.03258], [6.61545, 6.298205, 2.137918], [6.645596, 9.403481, 3.029118], [8.035066, 7.388944, 4.31992], [6.025736, 5.6918, 14.011987], [9.067806, 8.903243, 12.721185], [7.445352, 6.78254, 11.829985], [7.452482, 9.962991, 10.724647], [5.790951, 7.846867, 9.698422], [7.43462, 5.730743, 8.672196], [7.44175, 8.911195, 7.566859], [5.819296, 6.790491, 6.675658], [8.861366, 10.001934, 5.384856], [8.504636, 3.07881, 15.076923], [9.894106, 1.064273, 16.367725], [9.924252, 4.16955, 17.258926], [8.278782, 2.124021, 18.364263], [6.617251, 0.007897, 19.390489], [9.91352, 3.117753, 1.03258], [8.26805, 1.072225, 2.137918], [8.298196, 4.177501, 3.029118], [9.687666, 2.162964, 4.31992], [7.678336, 0.46582, 14.011987], [0.804806, 3.677263, 12.721185], [9.097952, 1.55656, 11.829985], [9.105082, 4.737011, 10.724647], [7.443551, 2.620887, 9.698422], [9.08722, 0.504763, 8.672196], [9.09435, 3.685215, 7.566859], [7.471896, 1.564511, 6.675658], [0.598366, 4.775954, 5.384856], [0.241636, 8.30479, 15.076923], [1.631106, 6.290253, 16.367725], [1.661252, 9.39553, 17.258926], [0.015782, 7.350001, 18.364263], [8.269851, 5.233877, 19.390489], [1.65052, 8.343733, 1.03258], [9.92065, 6.298205, 2.137918], [0.035196, 9.403481, 3.029118], [1.424666, 7.388944, 4.31992], [9.330936, 5.6918, 14.011987], [2.457406, 8.903243, 12.721185], [0.834952, 6.78254, 11.829985], [0.842082, 9.962991, 10.724647], [9.096151, 7.846867, 9.698422], [0.82422, 5.730743, 8.672196], [0.83135, 8.911195, 7.566859], [9.124496, 6.790491, 6.675658], [2.250966, 10.001934, 5.384856]]}}, {"cell": "Σ5(310) tilt boundary with one Ti", "site": "in place of one Ta, 0.1 Å from site 2, 13 neighbours at 2.65–3.61 Å and the next at 4.45", "energy_from_the_grain_eV": -0.336, "k_mesh": [3, 3, 2], "energy_eV": -1066526.325511615, "stress_GPa": [[4.289, -0.4618, 0.1616], [-0.4618, 2.367, -0.0091], [0.1616, -0.0091, -0.0748]], "total_site_moment_bohr_magnetons": 0.0, "start_made_by": "relaxation in the learned potential PET-OMat", "start_angstrom": {"symbols": ["Ta", "Ta", "Ta", "Ta", "Ta", "Ta", "Ta", "Ta", "Ta", "Ta", "Ta", "Ta", "Ta", "Ta", "Ta", "Ta", "Ti", "Ta", "Ta", "Ta", "Ta", "Ta", "Ta", "Ta", "Ta", "Ta", "Ta", "Ta", "Ta", "Ta", "Ta", "Ta", "Ta", "Ta", "Ta", "Ta", "Ta", "Ta", "Ta", "Ta", "Ta", "Ta", "Ta", "Ta", "Ta", "Ta", "Ta", "Ta", "Ta", "Ta", "Ta", "Ta", "Ta", "Ta", "Ta", "Ta", "Ta", "Ta", "Ta", "Ta", "Ta", "Ta", "Ta", "Ta", "Ta", "Ta", "Ta", "Ta", "Ta", "Ta", "Ta", "Ta", "Ta", "Ta", "Ta", "Ta", "Ta", "Ta", "Ta", "Ta", "Ta", "Ta", "Ta", "Ta", "Ta", "Ta", "Ta", "Ta", "Ta", "Ta", "Ta", "Ta", "Ta", "Ta", "Ta", "Ta", "Ta", "Ta", "Ta", "Ta", "Ta", "Ta", "Ta", "Ta", "Ta", "Ta", "Ta", "Ta"], "cell": [[9.9156, 0.0, 0.0], [0.0, 10.45196, 0.0], [0.0, 0.0, 19.384134]], "positions": [[1.895944, 3.083916, 15.082835], [3.288662, 1.065529, 16.372306], [3.317934, 4.168806, 17.268905], [1.67488, 2.12427, 18.374042], [9.926987, 0.00902, 19.399556], [3.304095, 3.116093, 1.041753], [1.671354, 1.069486, 2.147433], [1.706324, 4.173587, 3.066576], [3.150952, 2.136611, 4.289841], [1.063287, 0.474911, 14.016098], [4.107023, 3.676753, 12.723728], [2.484149, 1.556772, 11.830909], [2.488378, 4.736271, 10.722622], [0.828089, 2.618704, 9.679223], [2.47668, 0.50317, 8.690154], [2.453982, 3.694493, 7.558543], [0.836259, 1.559913, 6.736639], [3.965565, 4.735681, 5.412714], [3.557224, 8.303684, 15.079587], [4.941138, 6.288427, 16.376644], [4.971206, 9.396071, 17.264935], [3.325777, 7.349516, 18.372362], [1.663589, 5.234421, 19.403462], [4.960278, 8.341402, 1.044105], [3.300749, 6.307228, 2.154216], [3.347933, 9.398804, 3.057188], [4.769613, 7.371181, 4.315145], [2.72075, 5.696225, 14.014034], [5.760711, 8.904532, 12.723138], [4.135808, 6.78428, 11.829943], [4.142704, 9.962233, 10.728149], [2.483462, 7.847781, 9.697879], [4.117118, 5.730145, 8.66821], [4.119505, 8.918613, 7.559376], [2.520641, 6.776389, 6.656807], [5.528862, 10.033891, 5.379115], [5.200737, 3.082558, 15.081711], [6.594422, 1.066174, 16.372314], [6.627098, 4.166427, 17.264313], [4.980521, 2.122104, 18.369229], [3.316823, 0.004942, 19.393586], [6.621747, 3.114329, 1.037226], [4.98265, 1.057749, 2.135999], [4.993607, 4.193773, 3.018649], [6.335558, 2.195175, 4.344291], [4.377299, 0.469312, 14.017945], [7.412451, 3.679536, 12.729935], [5.791083, 1.557965, 11.833134], [5.794211, 4.737179, 10.730825], [4.130874, 2.622963, 9.699721], [5.783481, 0.506498, 8.67198], [5.793799, 3.678657, 7.575503], [4.140356, 1.573087, 6.69544], [7.190559, 4.798448, 5.387205], [6.854196, 8.307758, 15.080428], [8.24702, 6.291182, 16.372401], [8.275555, 9.395105, 17.265676], [6.631903, 7.349187, 18.370476], [4.969843, 5.232815, 19.397257], [8.260233, 8.339389, 1.034603], [6.630795, 6.293351, 2.138048], [6.651333, 9.393688, 3.045766], [8.0718, 7.369341, 4.313466], [6.017463, 5.700214, 14.013665], [9.068363, 8.905139, 12.723504], [7.44339, 6.78363, 11.834306], [7.44846, 9.965534, 10.727444], [5.78465, 7.851301, 9.698528], [7.423879, 5.736538, 8.686434], [7.430168, 8.931421, 7.568086], [5.813673, 6.805314, 6.691138], [8.897553, 9.990073, 5.381346], [8.517184, 3.075877, 15.079446], [9.900226, 1.063863, 16.379092], [9.929201, 4.169117, 17.267731], [8.285302, 2.123286, 18.37556], [6.623786, 0.006964, 19.399744], [9.927778, 3.116765, 1.05325], [8.269917, 1.08643, 2.174327], [8.307652, 4.149566, 3.05005], [9.757428, 2.164432, 4.356244], [7.682321, 0.46854, 14.01689], [0.803379, 3.678788, 12.726149], [9.09516, 1.560497, 11.830661], [9.100752, 4.736794, 10.727581], [7.436873, 2.624794, 9.701786], [9.075151, 0.509853, 8.678896], [9.082945, 3.703351, 7.571605], [7.499583, 1.563396, 6.664637], [0.52571, 4.830393, 5.369978], [0.244806, 8.307392, 15.079957], [1.635631, 6.290863, 16.372827], [1.667543, 9.393466, 17.264411], [0.021146, 7.348089, 18.370072], [8.278235, 5.228016, 19.396533], [1.66189, 8.342819, 1.036215], [9.932642, 6.28288, 2.149814], [0.026149, 9.414856, 3.009311], [1.371652, 7.458949, 4.345933], [9.333045, 5.693862, 14.015941], [2.455866, 8.905647, 12.728876], [0.833652, 6.783581, 11.832559], [0.840909, 9.962155, 10.728271], [9.092446, 7.850229, 9.703576], [0.826173, 5.735034, 8.671505], [0.844358, 8.926545, 7.565656], [9.113421, 6.815978, 6.702536], [2.183933, 10.061413, 5.368247]]}, "relaxed_by_dft_angstrom": {"symbols": ["Ta", "Ta", "Ta", "Ta", "Ta", "Ta", "Ta", "Ta", "Ta", "Ta", "Ta", "Ta", "Ta", "Ta", "Ta", "Ta", "Ti", "Ta", "Ta", "Ta", "Ta", "Ta", "Ta", "Ta", "Ta", "Ta", "Ta", "Ta", "Ta", "Ta", "Ta", "Ta", "Ta", "Ta", "Ta", "Ta", "Ta", "Ta", "Ta", "Ta", "Ta", "Ta", "Ta", "Ta", "Ta", "Ta", "Ta", "Ta", "Ta", "Ta", "Ta", "Ta", "Ta", "Ta", "Ta", "Ta", "Ta", "Ta", "Ta", "Ta", "Ta", "Ta", "Ta", "Ta", "Ta", "Ta", "Ta", "Ta", "Ta", "Ta", "Ta", "Ta", "Ta", "Ta", "Ta", "Ta", "Ta", "Ta", "Ta", "Ta", "Ta", "Ta", "Ta", "Ta", "Ta", "Ta", "Ta", "Ta", "Ta", "Ta", "Ta", "Ta", "Ta", "Ta", "Ta", "Ta", "Ta", "Ta", "Ta", "Ta", "Ta", "Ta", "Ta", "Ta", "Ta", "Ta", "Ta", "Ta"], "cell": [[9.9156, 0.0, 0.0], [0.0, 10.45196, 0.0], [0.0, 0.0, 19.384134]], "positions": [[1.848281, 3.11873, 15.10702], [3.284939, 1.083933, 16.361569], [3.304069, 4.187736, 17.280177], [1.691779, 2.138327, 18.378816], [9.939484, 0.019776, 19.403069], [3.315343, 3.128861, 1.040706], [1.714467, 1.063707, 2.125158], [1.742886, 4.189849, 3.076994], [3.200832, 2.09803, 4.255272], [0.959271, 0.528951, 13.985458], [4.097397, 3.662362, 12.697755], [2.47599, 1.542147, 11.824991], [2.475498, 4.731093, 10.705293], [0.807517, 2.616577, 9.670727], [2.464308, 0.486681, 8.699177], [2.420884, 3.689543, 7.528374], [0.783043, 1.528056, 6.77899], [4.027097, 4.689682, 5.427505], [3.647527, 8.259183, 15.073663], [4.964295, 6.27232, 16.40931], [4.971491, 9.421927, 17.278877], [3.32983, 7.359888, 18.375601], [1.675878, 5.249205, 19.404903], [4.971478, 8.349679, 1.064372], [3.298967, 6.335894, 2.173897], [3.374392, 9.403289, 3.09358], [4.873021, 7.33965, 4.295626], [2.76632, 5.676984, 14.013502], [5.76835, 8.890997, 12.713317], [4.099389, 6.80063, 11.811573], [4.124632, 9.958906, 10.739195], [2.469492, 7.840411, 9.702141], [4.090231, 5.715482, 8.662018], [4.094172, 8.915885, 7.563539], [2.537146, 6.767251, 6.620648], [5.484691, 10.043535, 5.374886], [5.131075, 3.114091, 15.090656], [6.587193, 1.083104, 16.347367], [6.658188, 4.159683, 17.246905], [4.994182, 2.137462, 18.356381], [3.335411, 0.010368, 19.390469], [6.646182, 3.126009, 1.039028], [5.004285, 1.049057, 2.11734], [5.000035, 4.233667, 2.996676], [6.245459, 2.226212, 4.332077], [4.406583, 0.439478, 14.026636], [7.377736, 3.689585, 12.778589], [5.793459, 1.553912, 11.838064], [5.794143, 4.728607, 10.739435], [4.11883, 2.609422, 9.695494], [5.777322, 0.500552, 8.652293], [5.802198, 3.647799, 7.592785], [4.112887, 1.58018, 6.696444], [7.13299, 4.811142, 5.398139], [6.800026, 8.34694, 15.111653], [8.240949, 6.308552, 16.358228], [8.260992, 9.413303, 17.28076], [6.649715, 7.361454, 18.377525], [4.984318, 5.24353, 19.398105], [8.269933, 8.351728, 1.040566], [6.675067, 6.289816, 2.122559], [6.684292, 9.406267, 3.068698], [8.133233, 7.332679, 4.276383], [5.913719, 5.755028, 13.985898], [9.064767, 8.891964, 12.699987], [7.435923, 6.770164, 11.838682], [7.436092, 9.960415, 10.710616], [5.76667, 7.849016, 9.693418], [7.410929, 5.726205, 8.697907], [7.410968, 8.927832, 7.560612], [5.781492, 6.800335, 6.728001], [8.982635, 9.93164, 5.406296], [8.607711, 3.030639, 15.07249], [9.922191, 1.047112, 16.410518], [9.930867, 4.195102, 17.277233], [8.289232, 2.134536, 18.377884], [6.637341, 0.023513, 19.403775], [9.936434, 3.124275, 1.072324], [8.265388, 1.110267, 2.195253], [8.338981, 4.153139, 3.097491], [9.874983, 2.126206, 4.335764], [7.724686, 0.452036, 14.012301], [0.804343, 3.657721, 12.714509], [9.054397, 1.578382, 11.810094], [9.079585, 4.732696, 10.731561], [7.423886, 2.617262, 9.699441], [9.04427, 0.494628, 8.663865], [9.050131, 3.704142, 7.561892], [7.511957, 1.55447, 6.60803], [0.498984, 4.841923, 5.364489], [0.174106, 8.337584, 15.09258], [1.630896, 6.310635, 16.349518], [1.697517, 9.386569, 17.24604], [0.033322, 7.362204, 18.358372], [8.297839, 5.232444, 19.392432], [1.68324, 8.356326, 1.039183], [9.952679, 6.274764, 2.129535], [0.038019, 9.451221, 2.994214], [1.296713, 7.470077, 4.340193], [9.375157, 5.659308, 14.029778], [2.419872, 8.91318, 12.775377], [0.839203, 6.773829, 11.841018], [0.836801, 9.957256, 10.73997], [9.085742, 7.835017, 9.707871], [0.82036, 5.722839, 8.654992], [0.850731, 8.88864, 7.587141], [9.076796, 6.81803, 6.706586], [2.160387, 10.050817, 5.403534]]}}, {"cell": "Σ5(310) tilt boundary with one Ti", "site": "in place of one Ta, 0.2 Å from site 1, with like sites only 2.94 Å apart, 7 neighbours at 2.63–3.02 Å and the next at 3.22", "energy_from_the_grain_eV": -0.313, "k_mesh": [3, 3, 2], "energy_eV": -1066526.3027736417, "stress_GPa": [[4.1412, -0.4087, -0.1125], [-0.4087, 2.2563, 0.0203], [-0.1125, 0.0203, -0.1158]], "total_site_moment_bohr_magnetons": 0.0, "start_made_by": "relaxation in the learned potential PET-OMat", "start_angstrom": {"symbols": ["Ta", "Ta", "Ta", "Ta", "Ta", "Ta", "Ta", "Ta", "Ta", "Ta", "Ta", "Ta", "Ta", "Ta", "Ta", "Ta", "Ta", "Ta", "Ta", "Ta", "Ta", "Ta", "Ta", "Ta", "Ta", "Ta", "Ta", "Ta", "Ta", "Ta", "Ta", "Ta", "Ta", "Ta", "Ta", "Ta", "Ta", "Ta", "Ta", "Ta", "Ta", "Ta", "Ta", "Ta", "Ta", "Ta", "Ta", "Ta", "Ta", "Ta", "Ta", "Ta", "Ta", "Ta", "Ta", "Ta", "Ta", "Ta", "Ta", "Ta", "Ta", "Ta", "Ta", "Ta", "Ta", "Ta", "Ta", "Ta", "Ta", "Ta", "Ta", "Ta", "Ta", "Ta", "Ta", "Ta", "Ta", "Ta", "Ta", "Ta", "Ta", "Ta", "Ta", "Ta", "Ta", "Ta", "Ta", "Ta", "Ta", "Ta", "Ta", "Ta", "Ta", "Ta", "Ta", "Ta", "Ta", "Ta", "Ta", "Ti", "Ta", "Ta", "Ta", "Ta", "Ta", "Ta", "Ta", "Ta"], "cell": [[9.9156, 0.0, 0.0], [0.0, 10.45196, 0.0], [0.0, 0.0, 19.384134]], "positions": [[1.95055, 3.036121, 15.057253], [3.292286, 1.06038, 16.390044], [3.307237, 4.181874, 17.261022], [1.671202, 2.129764, 18.375962], [9.9212, 0.012436, 19.398583], [3.304084, 3.124817, 1.036782], [1.656345, 1.079038, 2.144189], [1.686224, 4.185531, 3.031682], [3.072736, 2.174747, 4.330776], [1.060158, 0.45569, 14.023333], [4.122359, 3.663666, 12.707864], [2.476777, 1.560956, 11.843406], [2.48704, 4.736322, 10.733447], [0.833682, 2.62242, 9.71398], [2.479503, 0.505393, 8.682753], [2.488257, 3.684904, 7.575398], [0.865692, 1.563862, 6.683415], [3.911541, 4.777227, 5.394471], [3.558987, 8.294974, 15.080262], [4.943492, 6.290364, 16.380385], [4.967838, 9.400326, 17.267354], [3.314452, 7.353358, 18.363603], [1.659754, 5.239004, 19.388118], [4.954981, 8.348298, 1.035666], [3.30916, 6.305159, 2.139725], [3.338459, 9.409758, 3.031843], [4.724945, 7.399436, 4.326621], [2.785945, 5.653747, 14.024696], [5.760123, 8.908811, 12.730517], [4.135957, 6.790243, 11.82437], [4.145594, 9.965412, 10.736776], [2.484238, 7.845576, 9.709199], [4.131058, 5.731175, 8.675466], [4.141112, 8.910746, 7.574829], [2.518635, 6.790713, 6.679668], [5.564338, 10.002178, 5.395811], [5.162982, 3.111326, 15.089638], [6.583639, 1.082043, 16.359697], [6.640241, 4.173127, 17.250329], [4.982262, 2.135454, 18.368643], [3.311498, 0.01135, 19.397315], [6.609261, 3.125026, 1.034605], [4.962157, 1.079076, 2.14365], [4.993219, 4.185755, 3.031329], [6.381213, 2.171687, 4.328792], [4.343442, 0.479941, 14.014793], [7.407163, 3.687464, 12.751659], [5.807284, 1.550716, 11.845213], [5.807196, 4.737509, 10.729025], [4.139586, 2.619527, 9.708442], [5.784854, 0.505794, 8.681308], [5.794881, 3.684924, 7.575402], [4.171947, 1.564442, 6.683182], [7.223412, 4.772274, 5.397391], [6.838753, 8.307497, 15.095436], [8.261377, 6.29361, 16.35334], [8.258824, 9.407812, 17.266923], [6.634832, 7.352097, 18.360518], [4.967682, 5.239996, 19.392126], [8.259386, 8.347969, 1.03432], [6.614969, 6.305626, 2.138452], [6.643152, 9.408727, 3.033056], [8.034753, 7.395163, 4.326192], [5.972235, 5.72662, 13.996795], [9.069355, 8.891863, 12.714429], [7.434615, 6.78313, 11.827291], [7.451413, 9.964792, 10.731495], [5.792933, 7.85008, 9.701373], [7.436662, 5.731197, 8.6796], [7.447634, 8.911603, 7.574698], [5.825042, 6.790118, 6.67755], [8.86855, 10.001378, 5.393604], [8.555211, 3.039785, 15.061607], [9.899375, 1.063783, 16.383666], [9.936605, 4.17186, 17.246046], [8.276371, 2.13149, 18.367487], [6.616176, 0.014228, 19.397545], [9.914323, 3.125253, 1.033829], [8.267259, 1.079032, 2.142569], [8.298119, 4.186036, 3.029606], [9.682056, 2.173931, 4.330718], [7.714547, 0.440674, 14.031853], [0.795853, 3.713821, 12.749655], [9.102553, 1.568726, 11.850167], [9.102106, 4.737718, 10.749392], [7.447712, 2.619644, 9.713901], [9.090467, 0.507366, 8.683744], [9.100798, 3.683902, 7.578653], [7.478008, 1.56445, 6.682987], [0.607334, 4.775527, 5.396663], [0.181203, 8.330413, 15.106728], [1.628912, 6.30457, 16.347414], [1.661143, 9.38918, 17.257993], [0.01504, 7.348726, 18.350903], [8.271712, 5.237186, 19.38415], [1.649062, 8.346889, 1.033205], [9.920363, 6.304171, 2.136245], [0.032581, 9.408424, 3.030153], [1.420302, 7.398006, 4.326801], [9.281082, 5.703135, 13.997918], [2.447694, 8.894413, 12.733854], [0.842825, 6.766089, 11.8489], [0.84656, 9.961689, 10.736287], [9.100286, 7.845171, 9.711023], [0.826922, 5.731195, 8.683161], [0.836028, 8.91113, 7.576278], [9.12978, 6.789801, 6.682721], [2.258259, 10.002603, 5.394926]]}, "relaxed_by_dft_angstrom": {"symbols": ["Ta", "Ta", "Ta", "Ta", "Ta", "Ta", "Ta", "Ta", "Ta", "Ta", "Ta", "Ta", "Ta", "Ta", "Ta", "Ta", "Ta", "Ta", "Ta", "Ta", "Ta", "Ta", "Ta", "Ta", "Ta", "Ta", "Ta", "Ta", "Ta", "Ta", "Ta", "Ta", "Ta", "Ta", "Ta", "Ta", "Ta", "Ta", "Ta", "Ta", "Ta", "Ta", "Ta", "Ta", "Ta", "Ta", "Ta", "Ta", "Ta", "Ta", "Ta", "Ta", "Ta", "Ta", "Ta", "Ta", "Ta", "Ta", "Ta", "Ta", "Ta", "Ta", "Ta", "Ta", "Ta", "Ta", "Ta", "Ta", "Ta", "Ta", "Ta", "Ta", "Ta", "Ta", "Ta", "Ta", "Ta", "Ta", "Ta", "Ta", "Ta", "Ta", "Ta", "Ta", "Ta", "Ta", "Ta", "Ta", "Ta", "Ta", "Ta", "Ta", "Ta", "Ta", "Ta", "Ta", "Ta", "Ta", "Ta", "Ti", "Ta", "Ta", "Ta", "Ta", "Ta", "Ta", "Ta", "Ta"], "cell": [[9.9156, 0.0, 0.0], [0.0, 10.45196, 0.0], [0.0, 0.0, 19.384134]], "positions": [[1.994991, 3.021028, 15.068492], [3.318043, 1.055212, 16.419026], [3.293525, 4.204053, 17.278155], [1.684811, 2.134018, 18.389389], [9.930691, 0.020249, 19.404421], [3.303733, 3.125764, 1.048812], [1.659013, 1.093802, 2.15281], [1.724121, 4.16656, 3.08931], [3.211485, 2.098489, 4.289925], [0.96452, 0.517362, 13.968329], [4.127389, 3.634884, 12.685137], [2.440425, 1.572954, 11.823323], [2.470708, 4.735879, 10.733779], [0.820667, 2.630122, 9.705859], [2.458561, 0.501398, 8.68538], [2.452409, 3.705012, 7.557101], [0.874575, 1.553758, 6.65906], [3.974891, 4.749762, 5.399236], [3.63934, 8.254104, 15.064207], [4.97105, 6.268256, 16.395688], [4.996056, 9.397934, 17.264955], [3.31738, 7.355603, 18.346811], [1.674123, 5.240358, 19.388964], [4.975742, 8.348128, 1.046508], [3.304491, 6.305115, 2.144679], [3.333534, 9.430425, 3.018253], [4.667327, 7.43149, 4.340302], [2.861531, 5.613723, 14.02124], [5.743932, 8.916298, 12.759801], [4.116291, 6.809584, 11.814369], [4.132329, 9.964633, 10.756406], [2.478431, 7.838499, 9.713323], [4.121782, 5.726724, 8.662779], [4.142912, 8.887904, 7.589089], [2.519622, 6.779159, 6.657845], [5.446097, 10.060534, 5.382596], [5.087967, 3.145041, 15.112552], [6.574148, 1.094578, 16.321232], [6.662962, 4.165536, 17.23852], [5.006829, 2.141748, 18.357613], [3.32882, 0.00897, 19.390494], [6.623587, 3.128629, 1.021032], [5.006586, 1.055232, 2.1201], [5.000279, 4.195728, 3.006281], [6.344024, 2.1824, 4.32063], [4.247135, 0.498965, 13.991065], [7.371918, 3.67764, 12.773359], [5.811855, 1.529942, 11.859956], [5.801144, 4.737714, 10.729494], [4.128408, 2.620741, 9.707252], [5.782383, 0.503829, 8.684998], [5.807317, 3.676119, 7.587407], [4.143024, 1.591997, 6.722621], [7.280078, 4.732731, 5.425973], [6.887681, 8.288991, 15.103828], [8.292573, 6.292517, 16.39957], [8.243063, 9.434006, 17.296598], [6.64263, 7.356788, 18.378081], [4.974767, 5.247756, 19.392612], [8.26006, 8.347428, 1.050324], [6.618263, 6.319575, 2.147119], [6.679008, 9.390155, 3.090803], [8.165788, 7.326184, 4.290522], [5.92305, 5.755787, 13.963242], [9.073205, 8.872642, 12.682998], [7.395654, 6.798278, 11.811496], [7.432638, 9.965436, 10.72569], [5.777744, 7.855181, 9.69648], [7.418565, 5.725671, 8.683382], [7.413179, 8.929983, 7.55322], [5.832001, 6.780061, 6.658186], [8.931421, 9.977141, 5.398169], [8.615289, 3.011644, 15.053215], [9.924663, 1.042913, 16.39787], [9.970113, 4.165025, 17.245569], [8.282786, 2.135696, 18.360566], [6.628954, 0.015849, 19.401765], [9.936392, 3.126819, 1.048171], [8.262075, 1.079253, 2.151126], [8.291879, 4.207613, 3.018124], [9.626272, 2.206288, 4.340555], [7.790234, 0.409165, 14.027425], [0.771949, 3.721474, 12.788523], [9.078708, 1.589367, 11.827664], [9.094803, 4.738582, 10.769063], [7.437838, 2.61307, 9.713875], [9.082021, 0.504002, 8.664728], [9.102914, 3.661639, 7.59009], [7.478263, 1.552909, 6.658396], [0.490753, 4.83115, 5.383958], [0.069147, 8.404557, 15.133448], [1.601525, 6.315787, 16.291717], [1.684841, 9.37965, 17.245244], [0.044445, 7.359241, 18.34344], [8.290407, 5.235747, 19.38007], [1.662069, 8.349089, 1.017453], [9.964492, 6.278753, 2.115473], [0.041549, 9.415829, 3.007901], [1.389657, 7.403063, 4.317706], [9.145763, 5.744805, 13.976658], [2.414896, 8.895941, 12.766537], [0.855035, 6.746801, 11.875659], [0.844416, 9.961502, 10.73504], [9.088535, 7.844482, 9.709489], [0.825487, 5.730498, 8.691001], [0.847915, 8.901715, 7.589524], [9.103202, 6.815912, 6.723013], [2.323401, 9.955429, 5.427316]]}}, {"cell": "Σ5(310) tilt boundary with one Ti", "site": "in place of one Ta, 0.1 Å from site 3, 14 neighbours at 2.82–3.70 Å and the next at 4.42", "energy_from_the_grain_eV": -0.157, "k_mesh": [3, 3, 2], "energy_eV": -1066526.147615525, "stress_GPa": [[4.3319, -0.5411, 0.0197], [-0.5411, 2.3728, 0.0282], [0.0197, 0.0282, -0.2172]], "total_site_moment_bohr_magnetons": 0.0, "start_made_by": "relaxation in the learned potential PET-OMat", "start_angstrom": {"symbols": ["Ta", "Ta", "Ta", "Ta", "Ta", "Ta", "Ta", "Ta", "Ta", "Ta", "Ta", "Ta", "Ta", "Ta", "Ta", "Ta", "Ta", "Ta", "Ta", "Ta", "Ta", "Ta", "Ta", "Ta", "Ta", "Ta", "Ta", "Ta", "Ta", "Ta", "Ta", "Ta", "Ta", "Ta", "Ta", "Ta", "Ta", "Ta", "Ta", "Ta", "Ta", "Ta", "Ta", "Ta", "Ta", "Ta", "Ta", "Ta", "Ta", "Ta", "Ta", "Ta", "Ta", "Ta", "Ta", "Ta", "Ta", "Ta", "Ta", "Ta", "Ta", "Ta", "Ta", "Ta", "Ta", "Ti", "Ta", "Ta", "Ta", "Ta", "Ta", "Ta", "Ta", "Ta", "Ta", "Ta", "Ta", "Ta", "Ta", "Ta", "Ta", "Ta", "Ta", "Ta", "Ta", "Ta", "Ta", "Ta", "Ta", "Ta", "Ta", "Ta", "Ta", "Ta", "Ta", "Ta", "Ta", "Ta", "Ta", "Ta", "Ta", "Ta", "Ta", "Ta", "Ta", "Ta", "Ta", "Ta"], "cell": [[9.9156, 0.0, 0.0], [0.0, 10.45196, 0.0], [0.0, 0.0, 19.384134]], "positions": [[1.853626, 3.114182, 15.09201], [3.278248, 1.08723, 16.359941], [3.312219, 4.177111, 17.266155], [1.666873, 2.138018, 18.36786], [9.916673, 0.016534, 19.394027], [3.297766, 3.128529, 1.036082], [1.652953, 1.083319, 2.142812], [1.682055, 4.188971, 3.030591], [3.066986, 2.17766, 4.329753], [1.058977, 0.466202, 14.018991], [4.108037, 3.674503, 12.727604], [2.503313, 1.539538, 11.837707], [2.506574, 4.734375, 10.722665], [0.838865, 2.611782, 9.703435], [2.48357, 0.499575, 8.678019], [2.492314, 3.67946, 7.571469], [0.867583, 1.562702, 6.680325], [3.920697, 4.770341, 5.396819], [3.547748, 8.320702, 15.085483], [4.93069, 6.293195, 16.374143], [4.949104, 9.416923, 17.272272], [3.315479, 7.363833, 18.37725], [1.651662, 5.246377, 19.398298], [4.949704, 8.354193, 1.038559], [3.303895, 6.311631, 2.144978], [3.337544, 9.411975, 3.036737], [4.733744, 7.394247, 4.329096], [2.710069, 5.707628, 14.014425], [5.763075, 8.889639, 12.708715], [4.160897, 6.774526, 11.827515], [4.149707, 9.957152, 10.728948], [2.491423, 7.841863, 9.705863], [4.136052, 5.726605, 8.677266], [4.144204, 8.906888, 7.574477], [2.522664, 6.786129, 6.675985], [5.575315, 9.99315, 5.400033], [5.203161, 3.0998, 15.079926], [6.583392, 1.074786, 16.369861], [6.62669, 4.179978, 17.255134], [4.968246, 2.137391, 18.367033], [3.305909, 0.020525, 19.398309], [6.603861, 3.128664, 1.033159], [4.956596, 1.083751, 2.143124], [4.98921, 4.18824, 3.029287], [6.372506, 2.174264, 4.330822], [4.409908, 0.452307, 14.029057], [7.424027, 3.72393, 12.729479], [5.805157, 1.557561, 11.843009], [5.799249, 4.721941, 10.728757], [4.146303, 2.611869, 9.708466], [5.78803, 0.499523, 8.679559], [5.799033, 3.679668, 7.575237], [4.174823, 1.559005, 6.67685], [7.211477, 4.775219, 5.389929], [6.775136, 8.34561, 15.104815], [8.229723, 6.318382, 16.336032], [8.269079, 9.401424, 17.254431], [6.627149, 7.359686, 18.360336], [4.960939, 5.244055, 19.393898], [8.255529, 8.353269, 1.032249], [6.61206, 6.308616, 2.138454], [6.641272, 9.414168, 3.029862], [8.02669, 7.400621, 4.330261], [5.998309, 5.721196, 14.020779], [9.05423, 8.892598, 12.727036], [7.465481, 6.732155, 11.849422], [7.459974, 9.944888, 10.735038], [5.799522, 7.838146, 9.714733], [7.442837, 5.732392, 8.694344], [7.452062, 8.905326, 7.580553], [5.8283, 6.787651, 6.687148], [8.875104, 9.996781, 5.398831], [8.529049, 3.040097, 15.067882], [9.902212, 1.067073, 16.38096], [9.909227, 4.192272, 17.253952], [8.27345, 2.133886, 18.368589], [6.612609, 0.018846, 19.397418], [9.908069, 3.129062, 1.03434], [8.262028, 1.085039, 2.141067], [8.293774, 4.186943, 3.030926], [9.680035, 2.174201, 4.33035], [7.688687, 0.45401, 14.023201], [0.82035, 3.653023, 12.699183], [9.089893, 1.54792, 11.837028], [9.110957, 4.726437, 10.720444], [7.448038, 2.61652, 9.704834], [9.093272, 0.498896, 8.681241], [9.09966, 3.681499, 7.571954], [7.477848, 1.559415, 6.67947], [0.605229, 4.77725, 5.39322], [0.253938, 8.289953, 15.067342], [1.641111, 6.302457, 16.382766], [1.658201, 9.407035, 17.261169], [0.001839, 7.360694, 18.362635], [8.265075, 5.243705, 19.390995], [1.645102, 8.354842, 1.038069], [9.914419, 6.310182, 2.142079], [0.029586, 9.415616, 3.029629], [1.410823, 7.407263, 4.331844], [9.448254, 5.611627, 14.0728], [2.455773, 8.892629, 12.724193], [0.815787, 6.780102, 11.832442], [0.842974, 9.953845, 10.737144], [9.109093, 7.842323, 9.707776], [0.831832, 5.72735, 8.675575], [0.840966, 8.905231, 7.572373], [9.129878, 6.787447, 6.68201], [2.258696, 10.004368, 5.397215]]}, "relaxed_by_dft_angstrom": {"symbols": ["Ta", "Ta", "Ta", "Ta", "Ta", "Ta", "Ta", "Ta", "Ta", "Ta", "Ta", "Ta", "Ta", "Ta", "Ta", "Ta", "Ta", "Ta", "Ta", "Ta", "Ta", "Ta", "Ta", "Ta", "Ta", "Ta", "Ta", "Ta", "Ta", "Ta", "Ta", "Ta", "Ta", "Ta", "Ta", "Ta", "Ta", "Ta", "Ta", "Ta", "Ta", "Ta", "Ta", "Ta", "Ta", "Ta", "Ta", "Ta", "Ta", "Ta", "Ta", "Ta", "Ta", "Ta", "Ta", "Ta", "Ta", "Ta", "Ta", "Ta", "Ta", "Ta", "Ta", "Ta", "Ta", "Ti", "Ta", "Ta", "Ta", "Ta", "Ta", "Ta", "Ta", "Ta", "Ta", "Ta", "Ta", "Ta", "Ta", "Ta", "Ta", "Ta", "Ta", "Ta", "Ta", "Ta", "Ta", "Ta", "Ta", "Ta", "Ta", "Ta", "Ta", "Ta", "Ta", "Ta", "Ta", "Ta", "Ta", "Ta", "Ta", "Ta", "Ta", "Ta", "Ta", "Ta", "Ta", "Ta"], "cell": [[9.9156, 0.0, 0.0], [0.0, 10.45196, 0.0], [0.0, 0.0, 19.384134]], "positions": [[1.804156, 3.133584, 15.112026], [3.254629, 1.070854, 16.327763], [3.311695, 4.156916, 17.26605], [1.678077, 2.123441, 18.36045], [9.922612, 0.000154, 19.389611], [3.302698, 3.114948, 1.025722], [1.678611, 1.054745, 2.128695], [1.682827, 4.181295, 3.014183], [3.04564, 2.178209, 4.323826], [0.985285, 0.498967, 14.003604], [4.102058, 3.691643, 12.725806], [2.520668, 1.540603, 11.855091], [2.506289, 4.748763, 10.720884], [0.84027, 2.624601, 9.702007], [2.489859, 0.513464, 8.68105], [2.503792, 3.689142, 7.581329], [0.853157, 1.589091, 6.707981], [3.959839, 4.744801, 5.412186], [3.592874, 8.298829, 15.09092], [4.935197, 6.274706, 16.405436], [4.933347, 9.421401, 17.290624], [3.311645, 7.348956, 18.387436], [1.648994, 5.237053, 19.401162], [4.945968, 8.33905, 1.048285], [3.30052, 6.309941, 2.152761], [3.356204, 9.385002, 3.071568], [4.818668, 7.342486, 4.307215], [2.678612, 5.73244, 13.989895], [5.780916, 8.890304, 12.684013], [4.129741, 6.803374, 11.821918], [4.145079, 9.974605, 10.726045], [2.485745, 7.8563, 9.701966], [4.131234, 5.737261, 8.681939], [4.122836, 8.93001, 7.559974], [2.528881, 6.779733, 6.662322], [5.610931, 9.983592, 5.398098], [5.212777, 3.076489, 15.068713], [6.589895, 1.053036, 16.368942], [6.641983, 4.155646, 17.246011], [4.965122, 2.122998, 18.359024], [3.307534, 0.005974, 19.399614], [6.612988, 3.114598, 1.04107], [4.949665, 1.069902, 2.150034], [4.981152, 4.191854, 3.019047], [6.330592, 2.196361, 4.340351], [4.475499, 0.427137, 14.024344], [7.407948, 3.74102, 12.766526], [5.803066, 1.589719, 11.828376], [5.803574, 4.739425, 10.742138], [4.14711, 2.622317, 9.707073], [5.789551, 0.512417, 8.665271], [5.802893, 3.677668, 7.583842], [4.178268, 1.560834, 6.662206], [7.128239, 4.820855, 5.376946], [6.703835, 8.380153, 15.11845], [8.202423, 6.304733, 16.303353], [8.267112, 9.38225, 17.249861], [6.637979, 7.347895, 18.351883], [4.969788, 5.228459, 19.389574], [8.258126, 8.340101, 1.022837], [6.638436, 6.28037, 2.126775], [6.641658, 9.405092, 3.014616], [8.007408, 7.398871, 4.324302], [5.907172, 5.747736, 14.015477], [9.056804, 8.927592, 12.729111], [7.497716, 6.727377, 11.907253], [7.464047, 9.97324, 10.727494], [5.799383, 7.853826, 9.719312], [7.44499, 5.746256, 8.69925], [7.463361, 8.911952, 7.591918], [5.814963, 6.818459, 6.714638], [8.920037, 9.968784, 5.416726], [8.587948, 3.027448, 15.070348], [9.905855, 1.046828, 16.405395], [9.894523, 4.190564, 17.276669], [8.27111, 2.118063, 18.380349], [6.610681, 0.010654, 19.399973], [9.901716, 3.114633, 1.043962], [8.258064, 1.083064, 2.15082], [8.313732, 4.160259, 3.070277], [9.77237, 2.118494, 4.305586], [7.650378, 0.488883, 13.993001], [0.835647, 3.642198, 12.688465], [9.066539, 1.579587, 11.818785], [9.10594, 4.740474, 10.724016], [7.444307, 2.638923, 9.696501], [9.086194, 0.511863, 8.680426], [9.079312, 3.70861, 7.561844], [7.488998, 1.562799, 6.660422], [0.642221, 4.762112, 5.393736], [0.28307, 8.276402, 15.050535], [1.645327, 6.278414, 16.384007], [1.672197, 9.382894, 17.257339], [-0.002424, 7.344597, 18.353353], [8.264756, 5.229449, 19.39059], [1.65173, 8.339604, 1.044801], [9.905272, 6.296847, 2.14801], [0.022144, 9.416093, 3.019626], [1.372034, 7.424063, 4.342696], [9.508668, 5.600527, 14.064644], [2.448893, 8.922522, 12.75219], [0.815431, 6.808779, 11.830264], [0.850406, 9.975125, 10.743343], [9.111911, 7.848195, 9.710835], [0.828091, 5.73758, 8.666963], [0.849398, 8.900872, 7.582775], [9.134562, 6.79468, 6.668503], [2.179364, 10.047367, 5.382396]]}}, {"cell": "clean Σ5(210) tilt boundary", "k_mesh": [3, 5, 2], "energy_eV": -835308.8032134116, "stress_GPa": [[0.7953, 0.0157, -0.1755], [0.0157, 1.0416, 0.3076], [-0.1755, 0.3076, 0.9779]], "total_site_moment_bohr_magnetons": 0.0, "start_made_by": "relaxation in the learned potential PET-OMat", "start_angstrom": {"symbols": ["Ta", "Ta", "Ta", "Ta", "Ta", "Ta", "Ta", "Ta", "Ta", "Ta", "Ta", "Ta", "Ta", "Ta", "Ta", "Ta", "Ta", "Ta", "Ta", "Ta", "Ta", "Ta", "Ta", "Ta", "Ta", "Ta", "Ta", "Ta", "Ta", "Ta", "Ta", "Ta", "Ta", "Ta", "Ta", "Ta", "Ta", "Ta", "Ta", "Ta", "Ta", "Ta", "Ta", "Ta", "Ta", "Ta", "Ta", "Ta", "Ta", "Ta", "Ta", "Ta", "Ta", "Ta", "Ta", "Ta", "Ta", "Ta", "Ta", "Ta", "Ta", "Ta", "Ta", "Ta", "Ta", "Ta", "Ta", "Ta", "Ta", "Ta", "Ta", "Ta", "Ta", "Ta", "Ta", "Ta", "Ta", "Ta", "Ta", "Ta", "Ta", "Ta", "Ta", "Ta"], "cell": [[9.9156, 0.0, 0.0], [0.0, 7.390652, -0.0], [-0.110173, -1.354953, 21.16825]], "positions": [[2.331821, 5.720113, 16.46456], [0.707757, 3.437848, 17.27122], [2.367544, 1.198331, 17.72173], [0.707716, -0.966713, 18.577754], [2.358245, 4.180233, 19.387665], [0.709623, 1.94522, 20.054784], [2.362654, -0.242961, 20.779695], [0.817582, 6.259807, 0.418793], [2.470614, 4.071626, 1.143704], [0.821991, 1.836613, 1.810823], [2.47252, 6.983559, 2.620734], [0.812692, 4.818515, 3.476759], [2.47248, 2.578999, 3.927269], [0.848415, 0.296733, 4.733928], [2.388651, 2.924441, 15.149951], [0.732901, 0.554519, 15.19056], [2.448808, 5.698879, 13.828199], [0.764346, 3.420771, 13.027837], [2.407358, 1.151519, 12.613244], [0.765947, 6.351472, 11.695096], [2.420421, 4.150055, 10.894097], [0.759815, 1.866792, 10.304392], [2.41429, -0.334626, 9.503392], [0.772878, 4.865328, 8.585244], [2.41589, 2.596075, 8.170651], [0.731429, 0.317967, 7.370289], [2.447335, 5.462327, 6.007928], [0.791585, 3.092405, 6.048538], [5.637021, 5.720113, 16.46456], [4.012957, 3.437848, 17.27122], [5.672744, 1.198331, 17.72173], [4.012916, -0.966713, 18.577754], [5.663445, 4.180233, 19.387665], [4.014823, 1.94522, 20.054784], [5.667854, -0.242961, 20.779695], [4.122782, 6.259807, 0.418793], [5.775814, 4.071626, 1.143704], [4.127191, 1.836613, 1.810823], [5.77772, 6.983559, 2.620734], [4.117892, 4.818515, 3.476759], [5.77768, 2.578999, 3.927269], [4.153615, 0.296733, 4.733928], [5.693851, 2.924441, 15.149951], [4.038101, 0.554519, 15.19056], [5.754008, 5.698879, 13.828199], [4.069546, 3.420771, 13.027837], [5.712558, 1.151519, 12.613244], [4.071147, 6.351472, 11.695096], [5.725621, 4.150055, 10.894097], [4.065015, 1.866792, 10.304392], [5.71949, -0.334626, 9.503392], [4.078078, 4.865328, 8.585244], [5.72109, 2.596075, 8.170651], [4.036629, 0.317967, 7.370289], [5.752535, 5.462327, 6.007928], [4.096785, 3.092405, 6.048538], [8.942221, 5.720113, 16.46456], [7.318157, 3.437848, 17.27122], [8.977944, 1.198331, 17.72173], [7.318116, -0.966713, 18.577754], [8.968645, 4.180233, 19.387665], [7.320023, 1.94522, 20.054784], [8.973054, -0.242961, 20.779695], [7.427982, 6.259807, 0.418793], [9.081014, 4.071626, 1.143704], [7.432391, 1.836613, 1.810823], [9.08292, 6.983559, 2.620734], [7.423092, 4.818515, 3.476759], [9.08288, 2.578999, 3.927269], [7.458815, 0.296733, 4.733928], [8.999051, 2.924441, 15.149951], [7.343301, 0.554519, 15.19056], [9.059208, 5.698879, 13.828199], [7.374746, 3.420771, 13.027837], [9.017758, 1.151519, 12.613244], [7.376347, 6.351472, 11.695096], [9.030821, 4.150055, 10.894097], [7.370215, 1.866792, 10.304392], [9.02469, -0.334626, 9.503392], [7.383278, 4.865328, 8.585244], [9.02629, 2.596075, 8.170651], [7.341829, 0.317967, 7.370289], [9.057735, 5.462327, 6.007928], [7.401985, 3.092405, 6.048538]]}, "relaxed_by_dft_angstrom": {"symbols": ["Ta", "Ta", "Ta", "Ta", "Ta", "Ta", "Ta", "Ta", "Ta", "Ta", "Ta", "Ta", "Ta", "Ta", "Ta", "Ta", "Ta", "Ta", "Ta", "Ta", "Ta", "Ta", "Ta", "Ta", "Ta", "Ta", "Ta", "Ta", "Ta", "Ta", "Ta", "Ta", "Ta", "Ta", "Ta", "Ta", "Ta", "Ta", "Ta", "Ta", "Ta", "Ta", "Ta", "Ta", "Ta", "Ta", "Ta", "Ta", "Ta", "Ta", "Ta", "Ta", "Ta", "Ta", "Ta", "Ta", "Ta", "Ta", "Ta", "Ta", "Ta", "Ta", "Ta", "Ta", "Ta", "Ta", "Ta", "Ta", "Ta", "Ta", "Ta", "Ta", "Ta", "Ta", "Ta", "Ta", "Ta", "Ta", "Ta", "Ta", "Ta", "Ta", "Ta", "Ta"], "cell": [[9.9156, 0.0, 0.0], [0.0, 7.390652, 0.0], [-0.110173, -1.354953, 21.16825]], "positions": [[2.364726, 5.75536, 16.463257], [0.719216, 3.47511, 17.212908], [2.372584, 1.212873, 17.732911], [0.716067, -0.950375, 18.573926], [2.365039, 4.183487, 19.363281], [0.711628, 1.952813, 20.061091], [2.363083, -0.239271, 20.784407], [0.817154, 6.256117, 0.414081], [2.468608, 4.064034, 1.137398], [0.815198, 1.833359, 1.835207], [2.464169, 6.967221, 2.624562], [0.807653, 4.803973, 3.465577], [2.461021, 2.541736, 3.985581], [0.815511, 0.261486, 4.735232], [2.391079, 2.833322, 15.153283], [0.73687, 0.506057, 15.173899], [2.424393, 5.732761, 13.83112], [0.758031, 3.450797, 13.090516], [2.407962, 1.176406, 12.5863], [0.762352, 6.370511, 11.702015], [2.417459, 4.134384, 10.928939], [0.762777, 1.882463, 10.269549], [2.417885, -0.353665, 9.496474], [0.772275, 4.84044, 8.612188], [2.422205, 2.56605, 8.107973], [0.755844, 0.284086, 7.367368], [2.443366, 5.51079, 6.024589], [0.789157, 3.183525, 6.045205], [5.669926, 5.75536, 16.463257], [4.024416, 3.47511, 17.212908], [5.677784, 1.212873, 17.732911], [4.021267, -0.950375, 18.573926], [5.670239, 4.183487, 19.363281], [4.016828, 1.952813, 20.061091], [5.668283, -0.239271, 20.784407], [4.122354, 6.256117, 0.414081], [5.773808, 4.064034, 1.137398], [4.120398, 1.833359, 1.835207], [5.769369, 6.967221, 2.624562], [4.112853, 4.803973, 3.465577], [5.766221, 2.541736, 3.985581], [4.120711, 0.261486, 4.735232], [5.696279, 2.833322, 15.153283], [4.04207, 0.506057, 15.173899], [5.729593, 5.732761, 13.83112], [4.063231, 3.450797, 13.090516], [5.713162, 1.176406, 12.5863], [4.067552, 6.370511, 11.702015], [5.722659, 4.134384, 10.928939], [4.067977, 1.882463, 10.269549], [5.723085, -0.353665, 9.496474], [4.077475, 4.84044, 8.612188], [5.727405, 2.56605, 8.107973], [4.061044, 0.284086, 7.367368], [5.748566, 5.51079, 6.024589], [4.094357, 3.183525, 6.045205], [8.975126, 5.75536, 16.463257], [7.329616, 3.47511, 17.212908], [8.982984, 1.212873, 17.732911], [7.326467, -0.950375, 18.573926], [8.975439, 4.183487, 19.363281], [7.322028, 1.952813, 20.061091], [8.973483, -0.239271, 20.784407], [7.427554, 6.256117, 0.414081], [9.079008, 4.064034, 1.137398], [7.425598, 1.833359, 1.835207], [9.074569, 6.967221, 2.624562], [7.418053, 4.803973, 3.465577], [9.071421, 2.541736, 3.985581], [7.425911, 0.261486, 4.735232], [9.001479, 2.833322, 15.153283], [7.34727, 0.506057, 15.173899], [9.034793, 5.732761, 13.83112], [7.368431, 3.450797, 13.090516], [9.018362, 1.176406, 12.5863], [7.372752, 6.370511, 11.702015], [9.027859, 4.134384, 10.928939], [7.373177, 1.882463, 10.269549], [9.028285, -0.353665, 9.496474], [7.382675, 4.84044, 8.612188], [9.032605, 2.56605, 8.107973], [7.366244, 0.284086, 7.367368], [9.053766, 5.51079, 6.024589], [7.399557, 3.183525, 6.045205]]}}, {"cell": "Σ5(210) tilt boundary with one Ti", "site": "in place of one Ta, 0.1 Å from site 2, 12 neighbours at 2.69–3.31 Å and the next at 4.42", "energy_from_the_grain_eV": -0.488, "k_mesh": [3, 5, 2], "energy_eV": -827869.1222831567, "stress_GPa": [[1.0692, 0.0007, -0.2013], [0.0007, 1.2914, 0.3282], [-0.2013, 0.3282, 1.2216]], "total_site_moment_bohr_magnetons": 0.0, "start_made_by": "relaxation in the learned potential PET-OMat", "start_angstrom": {"symbols": ["Ta", "Ta", "Ta", "Ta", "Ta", "Ta", "Ta", "Ta", "Ta", "Ta", "Ta", "Ta", "Ta", "Ta", "Ta", "Ta", "Ta", "Ta", "Ta", "Ta", "Ta", "Ta", "Ta", "Ta", "Ta", "Ta", "Ta", "Ti", "Ta", "Ta", "Ta", "Ta", "Ta", "Ta", "Ta", "Ta", "Ta", "Ta", "Ta", "Ta", "Ta", "Ta", "Ta", "Ta", "Ta", "Ta", "Ta", "Ta", "Ta", "Ta", "Ta", "Ta", "Ta", "Ta", "Ta", "Ta", "Ta", "Ta", "Ta", "Ta", "Ta", "Ta", "Ta", "Ta", "Ta", "Ta", "Ta", "Ta", "Ta", "Ta", "Ta", "Ta", "Ta", "Ta", "Ta", "Ta", "Ta", "Ta", "Ta", "Ta", "Ta", "Ta", "Ta", "Ta"], "cell": [[9.9156, 0.0, 0.0], [0.0, 7.390652, 0.0], [-0.110173, -1.354953, 21.16825]], "positions": [[2.346176, 5.75507, 16.466154], [0.712204, 3.472928, 17.220848], [2.367082, 1.208418, 17.740183], [0.706261, -0.955758, 18.586634], [2.354247, 4.177879, 19.375226], [0.701231, 1.946711, 20.073769], [2.351014, -0.243567, 20.801128], [0.805096, 6.250436, 0.426852], [2.456195, 4.056704, 1.153289], [0.798912, 1.832683, 1.866981], [2.445809, 6.961384, 2.641301], [0.797996, 4.795653, 3.488183], [2.43276, 2.548323, 4.025742], [0.775633, 0.270666, 4.736562], [2.395386, 2.836815, 15.158419], [0.741909, 0.508243, 15.170695], [2.454457, 5.734117, 13.831549], [0.776371, 3.448824, 13.088978], [2.422864, 1.176251, 12.580821], [0.781629, 6.367546, 11.695043], [2.438111, 4.126226, 10.927499], [0.786114, 1.881989, 10.24838], [2.438797, -0.358408, 9.484293], [0.788163, 4.834438, 8.607085], [2.432073, 2.578168, 8.078829], [0.808872, 0.300665, 7.368472], [2.436187, 5.527237, 6.040949], [0.793227, 3.263007, 6.048478], [5.651775, 5.753589, 16.466146], [4.017097, 3.472305, 17.220127], [5.672615, 1.208179, 17.739859], [4.011747, -0.955734, 18.585615], [5.65933, 4.177655, 19.374768], [4.006343, 1.945928, 20.071453], [5.65638, -0.243558, 20.800083], [4.110061, 6.251794, 0.426838], [5.761406, 4.058598, 1.149143], [4.098592, 1.832199, 1.858288], [5.753272, 6.961864, 2.638677], [4.101123, 4.79735, 3.47371], [5.750471, 2.535081, 3.996177], [4.071168, 0.266289, 4.740396], [5.701802, 2.835191, 15.159278], [4.046978, 0.507365, 15.172376], [5.760054, 5.732841, 13.832096], [4.081332, 3.448191, 13.092337], [5.728651, 1.176127, 12.582073], [4.086519, 6.36885, 11.697175], [5.742542, 4.128641, 10.932304], [4.085561, 1.881171, 10.258039], [5.746077, -0.357078, 9.489453], [4.091237, 4.835378, 8.619915], [5.752417, 2.564093, 8.109954], [4.103559, 0.292644, 7.368967], [5.751093, 5.536664, 6.035523], [4.114027, 3.215895, 6.052863], [8.956396, 5.754566, 16.466231], [7.323016, 3.472191, 17.220248], [8.97812, 1.208165, 17.739893], [7.316414, -0.956092, 18.586244], [8.964322, 4.17768, 19.375395], [7.311751, 1.945811, 20.071545], [8.96213, -0.243628, 20.801288], [7.415339, 6.25161, 0.426782], [9.066981, 4.05673, 1.15335], [7.414989, 1.832293, 1.858729], [9.061241, 6.96145, 2.640791], [7.410623, 4.797195, 3.473831], [9.067672, 2.547321, 4.0262], [7.395356, 0.26507, 4.739074], [9.008272, 2.836986, 15.15857], [7.352708, 0.507655, 15.169497], [9.065553, 5.733492, 13.831708], [7.387068, 3.447497, 13.091967], [9.03494, 1.176099, 12.580529], [7.392785, 6.369029, 11.697127], [9.047284, 4.12613, 10.927048], [7.401268, 1.880805, 10.258694], [9.053758, -0.358476, 9.483112], [7.40007, 4.836199, 8.619791], [9.071897, 2.577827, 8.080271], [7.425442, 0.294178, 7.367767], [9.066635, 5.527863, 6.04417], [7.389418, 3.217377, 6.05257]]}, "relaxed_by_dft_angstrom": {"symbols": ["Ta", "Ta", "Ta", "Ta", "Ta", "Ta", "Ta", "Ta", "Ta", "Ta", "Ta", "Ta", "Ta", "Ta", "Ta", "Ta", "Ta", "Ta", "Ta", "Ta", "Ta", "Ta", "Ta", "Ta", "Ta", "Ta", "Ta", "Ti", "Ta", "Ta", "Ta", "Ta", "Ta", "Ta", "Ta", "Ta", "Ta", "Ta", "Ta", "Ta", "Ta", "Ta", "Ta", "Ta", "Ta", "Ta", "Ta", "Ta", "Ta", "Ta", "Ta", "Ta", "Ta", "Ta", "Ta", "Ta", "Ta", "Ta", "Ta", "Ta", "Ta", "Ta", "Ta", "Ta", "Ta", "Ta", "Ta", "Ta", "Ta", "Ta", "Ta", "Ta", "Ta", "Ta", "Ta", "Ta", "Ta", "Ta", "Ta", "Ta", "Ta", "Ta", "Ta", "Ta"], "cell": [[9.9156, 0.0, 0.0], [0.0, 7.390652, 0.0], [-0.110173, -1.354953, 21.16825]], "positions": [[2.369557, 5.7514, 16.469734], [0.722196, 3.470506, 17.219081], [2.374725, 1.207314, 17.737444], [0.71768, -0.955126, 18.583242], [2.365675, 4.179293, 19.372507], [0.712447, 1.95065, 20.070468], [2.363196, -0.241464, 20.795134], [0.817464, 6.255677, 0.419809], [2.4678, 4.060019, 1.152123], [0.814386, 1.834468, 1.852291], [2.462944, 6.970086, 2.630771], [0.806795, 4.80854, 3.494585], [2.446819, 2.557269, 4.007786], [0.811143, 0.270371, 4.741002], [2.393789, 2.831138, 15.157989], [0.740737, 0.505517, 15.167941], [2.417346, 5.72534, 13.83636], [0.759842, 3.44263, 13.092762], [2.411795, 1.177191, 12.580416], [0.765262, 6.371536, 11.708115], [2.420782, 4.130608, 10.934169], [0.769317, 1.885227, 10.257265], [2.425207, -0.352891, 9.499521], [0.776728, 4.842198, 8.606106], [2.415456, 2.58248, 8.094035], [0.771162, 0.290323, 7.37606], [2.440586, 5.517911, 6.045861], [0.791868, 3.24339, 6.051003], [5.673061, 5.750624, 16.469932], [4.027075, 3.469179, 17.221145], [5.680233, 1.205304, 17.733379], [4.022894, -0.958238, 18.585128], [5.671439, 4.178014, 19.372472], [4.017617, 1.947599, 20.06835], [5.668955, -0.243717, 20.796062], [4.122313, 6.252473, 0.422543], [5.774014, 4.062134, 1.147999], [4.119862, 1.832911, 1.84564], [5.769049, 6.964488, 2.632588], [4.109614, 4.80323, 3.476277], [5.764058, 2.538111, 3.990621], [4.098418, 0.269608, 4.740887], [5.698813, 2.831971, 15.160886], [4.046603, 0.504007, 15.148895], [5.725464, 5.729281, 13.83671], [4.065356, 3.443308, 13.095556], [5.71724, 1.178861, 12.578233], [4.069967, 6.370731, 11.70934], [5.725829, 4.133645, 10.937402], [4.073204, 1.884769, 10.262198], [5.72926, -0.356697, 9.496086], [4.077166, 4.835966, 8.622158], [5.735127, 2.568393, 8.11316], [4.063341, 0.296715, 7.370361], [5.749741, 5.529306, 6.046172], [4.10222, 3.193973, 6.051432], [8.97578, 5.752221, 16.469838], [7.333008, 3.469412, 17.220949], [8.985297, 1.20731, 17.73705], [7.32816, -0.958414, 18.58577], [8.977403, 4.17915, 19.372743], [7.322868, 1.947437, 20.068187], [8.974645, -0.241412, 20.795579], [7.428356, 6.252275, 0.422632], [9.079616, 4.059753, 1.151944], [7.425273, 1.832721, 1.846602], [9.074415, 6.969573, 2.631105], [7.421113, 4.802204, 3.476187], [9.083032, 2.556934, 4.008465], [7.437977, 0.271141, 4.741303], [9.0046, 2.832003, 15.157976], [7.35208, 0.504664, 15.145267], [9.035081, 5.726342, 13.836722], [7.369978, 3.443516, 13.095704], [9.023426, 1.177618, 12.580562], [7.375614, 6.371502, 11.710259], [9.031283, 4.131024, 10.934184], [7.379946, 1.884963, 10.263177], [9.033787, -0.352213, 9.500614], [7.390428, 4.837061, 8.621978], [9.053185, 2.583033, 8.094585], [7.39706, 0.295291, 7.370793], [9.058755, 5.516765, 6.043094], [7.396652, 3.193756, 6.04994]]}}, {"cell": "Σ5(210) tilt boundary with one Ti", "site": "in place of one Ta, 0.1 Å from site 3, with like sites only 2.63 Å apart, 12 neighbours at 2.63–3.30 Å and the next at 4.24", "energy_from_the_grain_eV": -0.384, "k_mesh": [3, 5, 2], "energy_eV": -827869.0194066231, "stress_GPa": [[0.9373, -0.0019, -0.2211], [-0.0019, 1.2097, 0.4068], [-0.2211, 0.4068, 1.1115]], "total_site_moment_bohr_magnetons": 0.0, "start_made_by": "relaxation in the learned potential PET-OMat", "start_angstrom": {"symbols": ["Ta", "Ta", "Ta", "Ta", "Ta", "Ta", "Ta", "Ta", "Ta", "Ta", "Ta", "Ta", "Ta", "Ta", "Ta", "Ta", "Ta", "Ta", "Ta", "Ta", "Ta", "Ta", "Ta", "Ta", "Ta", "Ti", "Ta", "Ta", "Ta", "Ta", "Ta", "Ta", "Ta", "Ta", "Ta", "Ta", "Ta", "Ta", "Ta", "Ta", "Ta", "Ta", "Ta", "Ta", "Ta", "Ta", "Ta", "Ta", "Ta", "Ta", "Ta", "Ta", "Ta", "Ta", "Ta", "Ta", "Ta", "Ta", "Ta", "Ta", "Ta", "Ta", "Ta", "Ta", "Ta", "Ta", "Ta", "Ta", "Ta", "Ta", "Ta", "Ta", "Ta", "Ta", "Ta", "Ta", "Ta", "Ta", "Ta", "Ta", "Ta", "Ta", "Ta", "Ta"], "cell": [[9.9156, 0.0, 0.0], [0.0, 7.390652, 0.0], [-0.110173, -1.354953, 21.16825]], "positions": [[2.34658, 5.756196, 16.466611], [0.712482, 3.474948, 17.219792], [2.367007, 1.211327, 17.739163], [0.706337, -0.953345, 18.584793], [2.354233, 4.181276, 19.373695], [0.701117, 1.949911, 20.069826], [2.350386, -0.241977, 20.79654], [0.804433, 6.254377, 0.429036], [2.456145, 4.060487, 1.145671], [0.798163, 1.829857, 1.853111], [2.439421, 6.967026, 2.649712], [0.796671, 4.806152, 3.467466], [2.441848, 2.53854, 4.00041], [0.776838, 0.277925, 4.787553], [2.39872, 2.838646, 15.159812], [0.742263, 0.510351, 15.172692], [2.455904, 5.735139, 13.83411], [0.777015, 3.452631, 13.094685], [2.424329, 1.178031, 12.588376], [0.782378, 6.371969, 11.703725], [2.438091, 4.13489, 10.927473], [0.786458, 1.884707, 10.269286], [2.434229, -0.346712, 9.500012], [0.788305, 4.85049, 8.615352], [2.435995, 2.555114, 8.10655], [0.806972, 0.282972, 7.409512], [2.450216, 5.526486, 5.993963], [0.793588, 3.240341, 6.043793], [5.653022, 5.755297, 16.464653], [4.018191, 3.474968, 17.22016], [5.672574, 1.210821, 17.739346], [4.011491, -0.952742, 18.581831], [5.65936, 4.181011, 19.372932], [4.005715, 1.949487, 20.069329], [5.656117, -0.242723, 20.794065], [4.108141, 6.254412, 0.424463], [5.761238, 4.060977, 1.144242], [4.102727, 1.829223, 1.849551], [5.752777, 6.96382, 2.630211], [4.103297, 4.802027, 3.46882], [5.748972, 2.54197, 3.999113], [4.081912, 0.262078, 4.739926], [5.702058, 2.836986, 15.15864], [4.047372, 0.508047, 15.178655], [5.759709, 5.73402, 13.831455], [4.082251, 3.451843, 13.091222], [5.729276, 1.176953, 12.586651], [4.087738, 6.370867, 11.699436], [5.743035, 4.132804, 10.926904], [4.091211, 1.881646, 10.26594], [5.746879, -0.358132, 9.491779], [4.08673, 4.839759, 8.61209], [5.751805, 2.558292, 8.10476], [4.102756, 0.276334, 7.373594], [5.750921, 5.513838, 6.029853], [4.089407, 3.196557, 6.054738], [8.95818, 5.756087, 16.467042], [7.322677, 3.474634, 17.219864], [8.978351, 1.210935, 17.738713], [7.316692, -0.953231, 18.582348], [8.964207, 4.181042, 19.373717], [7.311799, 1.949385, 20.069663], [8.961931, -0.242114, 20.796757], [7.416691, 6.254096, 0.424422], [9.065848, 4.06022, 1.145766], [7.41006, 1.829114, 1.850103], [9.066973, 6.966989, 2.649621], [7.407239, 4.801648, 3.469464], [9.055934, 2.537596, 4.002588], [7.38397, 0.259117, 4.738685], [9.005985, 2.838073, 15.159593], [7.352508, 0.507787, 15.174935], [9.064293, 5.734763, 13.834375], [7.387045, 3.451336, 13.091139], [9.034838, 1.17825, 12.587733], [7.392533, 6.371317, 11.699936], [9.048226, 4.134787, 10.927322], [7.397359, 1.88222, 10.265868], [9.058314, -0.346586, 9.500424], [7.404381, 4.840108, 8.611883], [9.069092, 2.557667, 8.105946], [7.431557, 0.278398, 7.372272], [9.052096, 5.524563, 5.995262], [7.407822, 3.196867, 6.055879]]}, "relaxed_by_dft_angstrom": {"symbols": ["Ta", "Ta", "Ta", "Ta", "Ta", "Ta", "Ta", "Ta", "Ta", "Ta", "Ta", "Ta", "Ta", "Ta", "Ta", "Ta", "Ta", "Ta", "Ta", "Ta", "Ta", "Ta", "Ta", "Ta", "Ta", "Ti", "Ta", "Ta", "Ta", "Ta", "Ta", "Ta", "Ta", "Ta", "Ta", "Ta", "Ta", "Ta", "Ta", "Ta", "Ta", "Ta", "Ta", "Ta", "Ta", "Ta", "Ta", "Ta", "Ta", "Ta", "Ta", "Ta", "Ta", "Ta", "Ta", "Ta", "Ta", "Ta", "Ta", "Ta", "Ta", "Ta", "Ta", "Ta", "Ta", "Ta", "Ta", "Ta", "Ta", "Ta", "Ta", "Ta", "Ta", "Ta", "Ta", "Ta", "Ta", "Ta", "Ta", "Ta", "Ta", "Ta", "Ta", "Ta"], "cell": [[9.9156, 0.0, 0.0], [0.0, 7.390652, 0.0], [-0.110173, -1.354953, 21.16825]], "positions": [[2.36585, 5.757441, 16.47439], [0.721215, 3.477155, 17.218234], [2.373373, 1.213079, 17.735924], [0.716766, -0.950824, 18.588242], [2.365795, 4.186308, 19.371215], [0.711206, 1.95594, 20.065625], [2.362482, -0.233748, 20.794983], [0.816407, 6.267697, 0.427383], [2.466915, 4.073539, 1.143071], [0.812017, 1.845149, 1.846448], [2.448948, 6.985514, 2.648499], [0.806115, 4.826527, 3.468271], [2.459237, 2.564293, 3.990801], [0.802125, 0.30563, 4.794802], [2.392797, 2.830812, 15.157915], [0.741579, 0.501254, 15.14365], [2.424266, 5.72049, 13.840603], [0.761117, 3.434659, 13.093708], [2.416512, 1.169298, 12.581324], [0.766552, 6.361782, 11.721105], [2.421136, 4.125135, 10.934345], [0.772141, 1.870067, 10.262195], [2.427011, -0.364845, 9.510242], [0.777064, 4.830705, 8.61347], [2.422803, 2.54226, 8.101319], [0.782901, 0.233552, 7.426767], [2.445992, 5.523692, 5.995537], [0.792189, 3.21936, 6.03533], [5.671968, 5.75504, 16.469807], [4.025875, 3.475923, 17.218196], [5.679133, 1.213412, 17.736583], [4.022671, -0.950169, 18.583063], [5.670471, 4.185851, 19.369331], [4.016024, 1.956566, 20.06643], [5.667627, -0.234222, 20.79253], [4.119366, 6.264242, 0.42189], [5.772326, 4.073593, 1.143718], [4.117029, 1.842802, 1.843631], [5.76639, 6.980542, 2.625994], [4.112133, 4.819949, 3.471775], [5.761293, 2.555886, 3.998542], [4.106486, 0.269798, 4.736759], [5.699176, 2.830108, 15.158962], [4.046454, 0.504217, 15.160418], [5.726679, 5.720961, 13.834713], [4.065902, 3.43537, 13.09362], [5.718243, 1.170108, 12.58107], [4.072805, 6.360889, 11.709036], [5.727833, 4.125867, 10.934202], [4.076822, 1.877934, 10.263976], [5.732532, -0.365556, 9.497756], [4.074099, 4.834745, 8.620334], [5.738673, 2.558027, 8.110621], [4.075982, 0.27831, 7.37366], [5.750001, 5.520147, 6.052034], [4.090943, 3.194218, 6.059866], [8.978064, 5.757691, 16.474984], [7.332606, 3.476041, 17.218112], [8.984745, 1.212662, 17.73564], [7.326417, -0.950484, 18.583473], [8.975157, 4.186308, 19.371227], [7.321958, 1.956639, 20.066307], [8.972824, -0.233725, 20.79497], [7.428615, 6.264402, 0.421834], [9.077506, 4.073624, 1.142938], [7.422753, 1.842867, 1.843601], [9.083364, 6.985548, 2.648606], [7.414613, 4.820183, 3.471721], [9.063162, 2.565012, 3.990759], [7.4161, 0.270453, 4.737703], [9.005141, 2.82947, 15.157432], [7.35089, 0.502814, 15.155949], [9.030088, 5.718647, 13.841455], [7.371289, 3.434933, 13.093725], [9.021213, 1.1692, 12.580698], [7.375748, 6.361079, 11.710727], [9.034132, 4.125022, 10.934626], [7.382679, 1.877775, 10.26435], [9.036994, -0.365083, 9.512241], [7.397665, 4.833983, 8.620793], [9.054971, 2.539843, 8.10096], [7.400486, 0.27559, 7.374757], [9.053973, 5.52304, 5.994663], [7.408805, 3.193254, 6.060235]]}}, {"cell": "Σ5(210) tilt boundary with one Ti", "site": "in place of one Ta, 0.0 Å from site 5, 14 neighbours at 2.86–3.49 Å and the next at 4.45", "energy_from_the_grain_eV": -0.221, "k_mesh": [3, 5, 2], "energy_eV": -827868.855878132, "stress_GPa": [[0.9189, 0.0055, -0.2044], [0.0055, 1.1179, 0.4206], [-0.2044, 0.4206, 1.0218]], "total_site_moment_bohr_magnetons": 0.0, "start_made_by": "relaxation in the learned potential PET-OMat", "start_angstrom": {"symbols": ["Ta", "Ta", "Ta", "Ta", "Ta", "Ta", "Ta", "Ta", "Ta", "Ta", "Ta", "Ta", "Ta", "Ta", "Ta", "Ta", "Ta", "Ta", "Ta", "Ta", "Ta", "Ta", "Ta", "Ta", "Ta", "Ta", "Ta", "Ta", "Ta", "Ta", "Ta", "Ta", "Ta", "Ta", "Ta", "Ta", "Ta", "Ta", "Ta", "Ta", "Ta", "Ta", "Ta", "Ta", "Ta", "Ta", "Ta", "Ta", "Ta", "Ta", "Ta", "Ta", "Ta", "Ta", "Ta", "Ta", "Ta", "Ta", "Ta", "Ta", "Ta", "Ta", "Ta", "Ta", "Ta", "Ta", "Ta", "Ta", "Ta", "Ta", "Ta", "Ta", "Ta", "Ta", "Ti", "Ta", "Ta", "Ta", "Ta", "Ta", "Ta", "Ta", "Ta", "Ta"], "cell": [[9.9156, 0.0, 0.0], [0.0, 7.390652, 0.0], [-0.110173, -1.354953, 21.16825]], "positions": [[2.373335, 5.7518, 16.46541], [0.719902, 3.46366, 17.208119], [2.376551, 1.21222, 17.741899], [0.715837, -0.953965, 18.571949], [2.366276, 4.179311, 19.363206], [0.71405, 1.95035, 20.069528], [2.362755, -0.243494, 20.789019], [0.817553, 6.253064, 0.415943], [2.469658, 4.062305, 1.142148], [0.815148, 1.830823, 1.841635], [2.463784, 6.965405, 2.628108], [0.808893, 4.803175, 3.471083], [2.461412, 2.541599, 3.992748], [0.811453, 0.263959, 4.736378], [2.381504, 2.831828, 15.14408], [0.743265, 0.480804, 15.248984], [2.419994, 5.74535, 13.831506], [0.752936, 3.463816, 13.07511], [2.403354, 1.180621, 12.597091], [0.76249, 6.377029, 11.697617], [2.422779, 4.141033, 10.934164], [0.768827, 1.884606, 10.29298], [2.422742, -0.343008, 9.501224], [0.778517, 4.850455, 8.615211], [2.425818, 2.572044, 8.117486], [0.764593, 0.294579, 7.369965], [2.446447, 5.514975, 6.029552], [0.790026, 3.18945, 6.055564], [5.667469, 5.751745, 16.462663], [4.02745, 3.468661, 17.202501], [5.676812, 1.212303, 17.742027], [4.022561, -0.953542, 18.578571], [5.670427, 4.179209, 19.363795], [4.017778, 1.951328, 20.066936], [5.668874, -0.243541, 20.78895], [4.122551, 6.253492, 0.415954], [5.774382, 4.062151, 1.142215], [4.119961, 1.830864, 1.84216], [5.768481, 6.965314, 2.627983], [4.114207, 4.802601, 3.471158], [5.766944, 2.541291, 3.993113], [4.115644, 0.263629, 4.737575], [5.714636, 2.834952, 15.145422], [4.045356, 0.511046, 15.188603], [5.742801, 5.74709, 13.829456], [4.067752, 3.461953, 13.095942], [5.724743, 1.182306, 12.596818], [4.071177, 6.380959, 11.708542], [5.724419, 4.141567, 10.93414], [4.072091, 1.888518, 10.281066], [5.727234, -0.342834, 9.501923], [4.080798, 4.847641, 8.619249], [5.73431, 2.572048, 8.117943], [4.070092, 0.294117, 7.371963], [5.750847, 5.513748, 6.028917], [4.097423, 3.188226, 6.055959], [8.97551, 5.735444, 16.457869], [7.334467, 3.463299, 17.209686], [8.984722, 1.205203, 17.75386], [7.327759, -0.954217, 18.572109], [8.976635, 4.177875, 19.363867], [7.321843, 1.950404, 20.069319], [8.973736, -0.244551, 20.787515], [7.427579, 6.252989, 0.416036], [9.079757, 4.062526, 1.142581], [7.424838, 1.830706, 1.841718], [9.074011, 6.965413, 2.627484], [7.418996, 4.803025, 3.471], [9.072026, 2.541117, 3.991105], [7.420507, 0.263648, 4.736235], [9.005775, 2.789481, 15.145653], [7.343881, 0.483084, 15.245115], [9.038835, 5.749928, 13.822706], [7.382522, 3.464337, 13.075522], [9.021782, 1.171101, 12.629376], [7.381354, 6.378337, 11.698018], [9.031375, 4.149704, 10.921859], [7.375331, 1.885129, 10.293484], [9.032882, -0.344088, 9.493553], [7.383201, 4.850351, 8.614937], [9.037988, 2.572324, 8.123837], [7.373471, 0.293809, 7.370208], [9.056199, 5.517939, 6.0284], [7.405294, 3.188254, 6.056108]]}, "relaxed_by_dft_angstrom": {"symbols": ["Ta", "Ta", "Ta", "Ta", "Ta", "Ta", "Ta", "Ta", "Ta", "Ta", "Ta", "Ta", "Ta", "Ta", "Ta", "Ta", "Ta", "Ta", "Ta", "Ta", "Ta", "Ta", "Ta", "Ta", "Ta", "Ta", "Ta", "Ta", "Ta", "Ta", "Ta", "Ta", "Ta", "Ta", "Ta", "Ta", "Ta", "Ta", "Ta", "Ta", "Ta", "Ta", "Ta", "Ta", "Ta", "Ta", "Ta", "Ta", "Ta", "Ta", "Ta", "Ta", "Ta", "Ta", "Ta", "Ta", "Ta", "Ta", "Ta", "Ta", "Ta", "Ta", "Ta", "Ta", "Ta", "Ta", "Ta", "Ta", "Ta", "Ta", "Ta", "Ta", "Ta", "Ta", "Ti", "Ta", "Ta", "Ta", "Ta", "Ta", "Ta", "Ta", "Ta", "Ta"], "cell": [[9.9156, 0.0, 0.0], [0.0, 7.390652, 0.0], [-0.110173, -1.354953, 21.16825]], "positions": [[2.373593, 5.712397, 16.449432], [0.724409, 3.426468, 17.223795], [2.378168, 1.18146, 17.743261], [0.71885, -0.980291, 18.56843], [2.36974, 4.165292, 19.369098], [0.715285, 1.931852, 20.070741], [2.365977, -0.260737, 20.78658], [0.820795, 6.238293, 0.41638], [2.471278, 4.048267, 1.145964], [0.817688, 1.821883, 1.842389], [2.466775, 6.95658, 2.623209], [0.809429, 4.792519, 3.474127], [2.460204, 2.528825, 3.998538], [0.814893, 0.247893, 4.728666], [2.384025, 2.836102, 15.144322], [0.743429, 0.488632, 15.234596], [2.408356, 5.778132, 13.814359], [0.750962, 3.498001, 13.095008], [2.399605, 1.214043, 12.588386], [0.76159, 6.403263, 11.687433], [2.418432, 4.156054, 10.941849], [0.764945, 1.903239, 10.284905], [2.421579, -0.324724, 9.489575], [0.777358, 4.866366, 8.626774], [2.426819, 2.600117, 8.118067], [0.763666, 0.322572, 7.359081], [2.443406, 5.519508, 6.062354], [0.785931, 3.192441, 6.056344], [5.674485, 5.712351, 16.448657], [4.029333, 3.43497, 17.216045], [5.679822, 1.181462, 17.74291], [4.02514, -0.979317, 18.572986], [5.673114, 4.165086, 19.36892], [4.020054, 1.931368, 20.067998], [5.671143, -0.260648, 20.786328], [4.125071, 6.238527, 0.417066], [5.775918, 4.048377, 1.146079], [4.122139, 1.822501, 1.843182], [5.769975, 6.956634, 2.623206], [4.114296, 4.792321, 3.474536], [5.76766, 2.528854, 3.998349], [4.119224, 0.251369, 4.731398], [5.707283, 2.836719, 15.145729], [4.044975, 0.508848, 15.190144], [5.729298, 5.778495, 13.81391], [4.062509, 3.491221, 13.100128], [5.726034, 1.214676, 12.588065], [4.067964, 6.403974, 11.695672], [5.722618, 4.155815, 10.942393], [4.071171, 1.907598, 10.275027], [5.726843, -0.324841, 9.489683], [4.079386, 4.866312, 8.625976], [5.732547, 2.599891, 8.118451], [4.072138, 0.3165, 7.362095], [5.749974, 5.519608, 6.063503], [4.096746, 3.196573, 6.053239], [8.982023, 5.687408, 16.440193], [7.334908, 3.426591, 17.223507], [8.986528, 1.175164, 17.753724], [7.330975, -0.980466, 18.568347], [8.979045, 4.164321, 19.370241], [7.324665, 1.931884, 20.070566], [8.976261, -0.261668, 20.784844], [7.429324, 6.23823, 0.416355], [9.081411, 4.04897, 1.146845], [7.426551, 1.821835, 1.842358], [9.076209, 6.956007, 2.620818], [7.419196, 4.792544, 3.474292], [9.07182, 2.527502, 3.994896], [7.423372, 0.248008, 4.728692], [9.005032, 2.801411, 15.156419], [7.345968, 0.48989, 15.231419], [9.026485, 5.79427, 13.808263], [7.373548, 3.497859, 13.09661], [9.0196, 1.208077, 12.619676], [7.374527, 6.403433, 11.687501], [9.027837, 4.163908, 10.942232], [7.377346, 1.903166, 10.285006], [9.031919, -0.328661, 9.480823], [7.381552, 4.86598, 8.627206], [9.037266, 2.603611, 8.128345], [7.380548, 0.322158, 7.359231], [9.054416, 5.520171, 6.058388], [7.407014, 3.191917, 6.056275]]}}], "run_times": ["r²SCAN equation of state in the DFT code (1 atoms): 13 s on 16 vCPUs (Intel Xeon).", "vibrations with the learned potential PET-OMat (128 atoms): 99 s on 16 vCPUs (AMD EPYC).", "search for sites, and vibrations, with the learned potential PET-OMat, 4 runs (80 to 128 atoms): 85 to 125 s each on 16 vCPUs (AMD EPYC, Intel Xeon).", "r²SCAN relaxation, 14 runs (80 to 128 atoms): 41 to 2,129 s each on 16 vCPUs (AMD EPYC, Intel Xeon).", "search for the boundary's structure with the learned potential PET-OMat, 3 runs (80 to 108 atoms): 35 to 61 s each on 16 vCPUs (AMD EPYC)."]}